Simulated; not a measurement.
{"material": "TiH₂ on AlGaAs₂(001)", "family": "metallic compounds on III–V and II–VI semiconductors", "design": {"semiconductor": "AlGaAs2", "face": "(001)", "contact": "TiH2"}, "name": "TiH₂ on AlGaAs₂(001)", "semiconductor": "AlGaAs2", "semiconductor_face": "(001)", "contact": "TiH2", "contact_structure": "relaxed from COD 2310984", "contact_space_group": "I4/mmm", "spin": "none, so any magnetic order is left out", "terminating_element": null, "segregated_element": null, "method": "Periodic cells of alternating semiconductor and contact, each with two interfaces and its own orientation of the contact, which takes the strain. The learned potential PET-MAD chose each cell's endings and arrangement. Our DFT code then relaxed all but the semiconductor's middle in r²SCAN (PAW, 480 eV). A barrier joins r²SCAN's Fermi level to the bulk's HSE06 band edges through the electrostatic potential in that middle, with spin–orbit coupling in the valence edge. It and the interface energy are means of the cell's two interfaces. The interface energy is against the bulk semiconductor and the strained contact, whose strain energy is the learned potential's, at the chemical potentials given, which are in the middle of any range that is left free, and against the pure element for any added atoms. That with no reservoir has each cell at the potentials that favour it least, of those that the two crystals allow with the difference between the two mixed elements held as given. A relaxation has settled once its forces are under 0.12 eV/Å and the next step promises under 0.03 eV, or once they are under 0.35 eV/Å and two steps have gained under 0.03 eV.", "check_against_measurements": {"summary": "This method failed its comparison with measurements on such contacts. Against 47 published barriers of cleanly laid contacts on III–V crystals, nearly all pure metals and two on an antimony-covered face, it was 0.30 eV off (root mean square), and 0.19 eV too low on average. The difference between two contacts on one crystal was 0.22 eV off, which is worse than the 0.17 eV of predicting none, though the difference between two semiconductors under one metal did beat that. These compounds, the ordered alloys and interface energies are unchecked. So these values are this method's, and aren't known to be a real contact's.", "properties": {}}, "notes": ["arsenic's chemical potential is against its layers as r²SCAN relaxed them, which lie much further apart than in grey arsenic", "every interface is clean and at 0 K; the search lets the outer 3 to 4 Å of each crystal mix, which for a reactive metal can take up most or all of the contact, as that may be only 11 Å thick", "the search is short and can miss the lowest arrangement, and the barriers have no image lowering or band bending", "the k-mesh is shifted to leave out the zone's centre, so states at a band's very edge aren't sampled; a negative barrier means that the Fermi level lies in the band, and its size is rough", "VASP supplied the band edges' small steps from the k-mesh to the true extrema, and the spin–orbit shift", "the two mixed elements' chemical potentials differ as the energies of formation of AlAs and GaAs do, or as nearly as the contact allows", "AlGaAs₂ is an ordered crystal, which stands for the alloy with equal parts", "a parent compound's calculated gap is 0.2 to 0.4 eV too narrow, so this crystal's is probably narrower than the real alloy's"], "caution": "Some of these results are doubtful; see the notes after them.", "electron_barrier_eV": 0.82, "hole_barrier_eV": 0.92, "hse06_band_gap_eV": 1.74, "interface_energy_J_per_m2": 0.92, "interface_energy_with_no_reservoir_J_per_m2": 1.55, "values_are": "means over the cells", "cells_without_a_result": 0, "barrier_standard_error_eV": 0.14, "barrier_standard_error_is": "from these cells' scatter", "chemical_potentials_against_the_elements_eV": {"Al": -0.79, "Ga": -0.45, "As": -0.45, "Ti": -0.82, "H": -0.41}, "cells": [{"contact_face": "(101)", "contact_strains_percent": [5.7, 0.9], "area_angstrom2": 80.6, "formula": "H102Al20As45Ga20Ti54", "electron_barrier_eV": 0.66, "hole_barrier_eV": 1.08, "interface_energy_J_per_m2": 0.9, "k_mesh": [6, 2, 1], "largest_force_eV_per_angstrom": 0.056, "relaxation_settled": true, "thickest_mixed_layer_angstrom": 0.0, "contact_atoms": 156, "contact_atoms_over_3.6_angstrom_from_the_semiconductors": 108, "structure_from_the_learned_potential": {"lattice_angstrom": [[4.015, 4.015, 0.0], [-12.044, 8.029, 0.0], [1.627, -2.797, 38.906]], "species": ["Ti", "Ti", "Ti", "Ti", "Ti", "Ti", "Ti", "Ti", "Ti", "H", "H", "H", "H", "H", "H", "H", "H", "H", "H", "H", "H", "H", "H", "H", "H", "H", "H", "Ti", "Ti", "Ti", "Ti", "Ti", "Ti", "Ti", "Ti", "Ti", "H", "H", "H", "H", "H", "H", "As", "As", "As", "As", "As", "Al", "Al", "Al", "Al", "Al", "As", "As", "As", "As", "As", "Ga", "Ga", "Ga", "Ga", "Ga", "As", "As", "As", "As", "As", "Al", "Al", "Al", "Al", "Al", "As", "As", "As", "As", "As", "Ga", "Ga", "Ga", "Ga", "Ga", "As", "As", "As", "As", "As", "Al", "Al", "Al", "Al", "Al", "As", "As", "As", "As", "As", "Ga", "Ga", "Ga", "Ga", "Ga", "As", "As", "As", "As", "As", "Al", "Al", "Al", "Al", "Al", "As", "As", "As", "As", "As", "Ga", "Ga", "Ga", "Ga", "Ga", "As", "As", "As", "As", "As", "H", "H", "H", "H", "H", "H", "Ti", "Ti", "Ti", "Ti", "Ti", "Ti", "Ti", "Ti", "Ti", "H", "H", "H", "H", "H", "H", "H", "H", "H", "H", "H", "H", "H", "H", "H", "H", "H", "H", "Ti", "Ti", "Ti", "Ti", "Ti", "Ti", "Ti", "Ti", "Ti", "H", "H", "H", "H", "H", "H", "H", "H", "H", "H", "H", "H", "H", "H", "H", "H", "H", "H", "Ti", "Ti", "Ti", "Ti", "Ti", "Ti", "Ti", "Ti", "Ti", "H", "H", "H", "H", "H", "H", "H", "H", "H", "H", "H", "H", "H", "H", "H", "H", "H", "H", "Ti", "Ti", "Ti", "Ti", "Ti", "Ti", "Ti", "Ti", "Ti", "H", "H", "H", "H", "H", "H", "H", "H", "H", "H", "H", "H", "H", "H", "H", "H", "H", "H"], "cartesian_positions_angstrom": [[0.365, 6.365, -15.824], [-2.81, 5.465, -15.806], [-5.908, 4.583, -15.768], [2.583, 4.138, -15.778], [-0.546, 3.204, -15.809], [-10.344, 9.033, -15.731], [-7.216, 9.952, -15.706], [-8.112, 6.818, -15.698], [-5.021, 7.712, -15.707], [-0.988, 5.021, -15.351], [1.264, 2.814, -15.176], [-3.202, 7.268, -15.16], [-8.538, 8.624, -15.119], [-4.116, 4.128, -15.163], [-5.422, 9.517, -15.09], [-7.674, 11.742, -15.109], [-6.323, 6.367, -15.085], [-1.875, 1.907, -15.132], [-5.887, 4.576, -13.898], [2.553, 4.193, -13.906], [-0.577, 3.209, -13.916], [-2.806, 5.442, -13.904], [0.408, 6.408, -13.9], [-5.028, 7.744, -13.813], [-10.328, 9.045, -13.825], [-8.045, 6.863, -13.778], [-7.155, 10.02, -13.765], [-0.932, 5.056, -13.519], [1.235, 2.855, -13.28], [-3.213, 7.272, -13.26], [-8.432, 8.667, -13.234], [-5.363, 9.609, -13.201], [-6.259, 6.303, -13.163], [-4.12, 4.138, -13.21], [-7.746, 11.821, -13.166], [-1.889, 1.911, -13.161], [-1.399, 6.74, -13.028], [-8.987, 10.386, -12.866], [0.719, 4.637, -12.872], [-3.657, 9.079, -12.724], [-0.042, 1.606, -12.638], [-4.442, 5.963, -12.614], [-2.172, 3.995, -11.464], [-6.462, 8.132, -11.37], [-9.965, 7.838, -11.369], [-5.826, 4.15, -11.23], [2.483, 3.999, -11.231], [-2.022, 6.031, -9.998], [-10.0, 9.952, -9.967], [-1.989, 2.026, -9.936], [-6.091, 6.136, -9.875], [-6.038, 9.99, -9.818], [-0.009, 6.002, -8.582], [-4.02, 6.081, -8.568], [0.028, 2.034, -8.564], [-8.058, 10.015, -8.476], [-8.047, 6.008, -8.453], [-4.018, 4.024, -7.156], [-0.018, 0.026, -7.108], [0.016, 4.026, -7.106], [-3.983, 8.013, -7.051], [-8.045, 8.028, -7.043], [-10.064, 8.03, -5.666], [-1.97, 8.028, -5.672], [-6.013, 8.023, -5.663], [2.007, 4.022, -5.673], [-2.013, 4.014, -5.704], [-6.022, 10.037, -4.256], [-2.007, 6.022, -4.256], [-6.022, 6.022, -4.256], [-10.037, 10.037, -4.256], [-2.007, 2.007, -4.256], [-8.029, 6.022, -2.844], [0.0, 6.022, -2.844], [-4.015, 6.022, -2.844], [-8.029, 10.037, -2.844], [0.0, 2.007, -2.844], [-8.029, 8.029, -1.422], [-4.015, 4.015, -1.422], [-4.015, 8.029, -1.422], [0.0, 0.0, -1.422], [0.0, 4.015, -1.422], [-10.037, 8.029, 0.0], [-2.007, 8.029, 0.0], [-6.022, 8.029, 0.0], [2.007, 4.015, 0.0], [-2.007, 4.015, 0.0], [-6.022, 10.037, 1.411], [-2.007, 6.022, 1.411], [-6.022, 6.022, 1.411], [-10.037, 10.037, 1.411], [-2.007, 2.007, 1.411], [-8.029, 6.022, 2.822], [0.0, 6.022, 2.822], [-4.015, 6.022, 2.822], [-8.029, 10.037, 2.822], [0.0, 2.007, 2.822], [-8.029, 8.029, 4.245], [-4.015, 4.015, 4.245], [-4.015, 8.029, 4.245], [0.0, 0.0, 4.245], [0.0, 4.015, 4.245], [-10.039, 8.055, 5.674], [-2.005, 8.004, 5.682], [-6.016, 8.025, 5.669], [2.002, 4.015, 5.676], [-2.01, 4.024, 5.707], [-6.015, 10.051, 7.038], [-6.01, 6.007, 7.05], [-2.022, 1.995, 7.088], [1.976, 2.027, 7.094], [-2.021, 6.029, 7.138], [-8.013, 10.056, 8.448], [-8.017, 6.037, 8.451], [-4.069, 6.045, 8.548], [-0.036, 1.999, 8.536], [0.018, 6.01, 8.554], [-8.008, 8.045, 9.816], [-4.096, 8.105, 9.898], [-11.963, 8.004, 9.91], [-4.022, 4.023, 9.935], [-0.025, 3.998, 9.959], [2.043, 3.524, 11.229], [-2.103, 7.85, 11.25], [-9.882, 7.983, 11.366], [-6.14, 8.487, 11.385], [-2.025, 4.201, 11.47], [-3.964, 6.468, 12.619], [0.409, 2.079, 12.625], [-7.08, 5.66, 12.725], [1.383, 5.323, 12.814], [-8.378, 11.004, 12.826], [-4.739, 3.421, 13.016], [0.094, 3.918, 13.158], [-9.811, 9.764, 13.152], [-2.14, 6.143, 13.205], [-4.32, 8.273, 13.2], [-0.844, 0.786, 13.243], [-6.657, 10.448, 13.226], [-7.595, 7.372, 13.224], [-5.273, 5.228, 13.279], [-3.05, 2.944, 13.512], [-8.017, 9.172, 13.766], [-8.879, 6.051, 13.799], [-11.054, 8.332, 13.808], [-5.747, 7.04, 13.845], [-0.397, 5.627, 13.897], [-1.204, 2.6, 13.897], [-3.44, 4.821, 13.914], [1.832, 3.488, 13.885], [-2.58, 7.904, 13.915], [0.092, 3.903, 15.119], [-9.737, 9.699, 15.099], [-4.376, 8.338, 15.115], [-2.137, 6.14, 15.17], [-7.517, 7.437, 15.114], [-0.81, 0.766, 15.147], [-6.623, 10.559, 15.12], [-5.274, 5.219, 15.185], [-3.027, 3.018, 15.347], [-11.047, 8.356, 15.712], [-8.838, 6.116, 15.717], [-7.952, 9.237, 15.706], [-5.719, 7.037, 15.737], [1.881, 3.465, 15.751], [-1.209, 2.576, 15.785], [-2.59, 7.926, 15.788], [-3.472, 4.835, 15.82], [-0.355, 5.676, 15.818], [-9.258, 7.917, 16.287], [0.584, 2.124, 16.308], [-1.671, 4.368, 16.361], [-3.924, 6.622, 16.354], [-6.15, 8.826, 16.302], [-8.358, 11.044, 16.288], [1.466, 5.258, 16.345], [-4.801, 3.483, 16.366], [-7.039, 5.712, 16.327], [-7.913, 9.272, 17.608], [1.908, 3.482, 17.646], [-0.334, 5.721, 17.705], [-2.574, 7.945, 17.684], [-8.809, 6.15, 17.621], [-11.03, 8.383, 17.613], [-1.222, 2.593, 17.676], [-3.466, 4.827, 17.705], [-5.694, 7.046, 17.643], [-6.12, 8.847, 18.199], [-8.335, 11.072, 18.182], [1.472, 5.282, 18.228], [-4.794, 3.505, 18.256], [-7.021, 5.734, 18.224], [-9.234, 7.951, 18.184], [0.586, 2.154, 18.198], [-1.664, 4.392, 18.249], [-3.905, 6.629, 18.249], [-7.442, 7.529, 18.791], [-9.659, 9.748, 18.756], [0.145, 3.95, 18.78], [-2.104, 6.191, 18.824], [-4.329, 8.426, 18.813], [-6.54, 10.644, 18.768], [-0.737, 0.827, 18.762], [-2.987, 3.064, 18.806], [-5.227, 5.304, 18.828], [-6.094, 8.859, 20.104], [-8.317, 11.092, 20.083], [1.481, 5.307, 20.121], [-4.78, 3.523, 20.152], [-6.996, 5.742, 20.128], [-9.21, 7.965, 20.087], [0.598, 2.176, 20.095], [-1.654, 4.416, 20.14], [-3.884, 6.64, 20.147], [-4.305, 8.44, 20.718], [-6.519, 10.659, 20.666], [-0.727, 0.851, 20.652], [-2.98, 3.092, 20.7], [-5.207, 5.32, 20.731], [-7.418, 7.541, 20.696], [-9.644, 9.766, 20.65], [0.153, 3.978, 20.671], [-2.091, 6.214, 20.723], [-5.627, 7.119, 21.298], [-7.848, 9.341, 21.233], [1.959, 3.535, 21.197], [-0.284, 5.774, 21.248], [-2.511, 8.01, 21.305], [-8.743, 6.224, 21.273], [-10.97, 8.444, 21.209], [-1.169, 2.649, 21.217], [-3.406, 4.886, 21.296], [-4.267, 8.458, 22.616], [-6.495, 10.664, 22.563], [-0.715, 0.87, 22.541], [-2.976, 3.12, 22.59], [-5.18, 5.349, 22.626], [-7.39, 7.562, 22.594], [2.413, 1.75, 22.538], [0.167, 3.999, 22.558], [-2.07, 6.235, 22.615]]}, "structure_relaxed_in_r2scan": {"lattice_angstrom": [[4.015, 4.015, 0.0], [-12.044, 8.029, 0.0], [1.715, -2.684, 38.849]], "species": ["Ti", "Ti", "Ti", "Ti", "Ti", "Ti", "Ti", "Ti", "Ti", "H", "H", "H", "H", "H", "H", "H", "H", "H", "H", "H", "H", "H", "H", "H", "H", "H", "H", "Ti", "Ti", "Ti", "Ti", "Ti", "Ti", "Ti", "Ti", "Ti", "H", "H", "H", "H", "H", "H", "As", "As", "As", "As", "As", "Al", "Al", "Al", "Al", "Al", "As", "As", "As", "As", "As", "Ga", "Ga", "Ga", "Ga", "Ga", "As", "As", "As", "As", "As", "Al", "Al", "Al", "Al", "Al", "As", "As", "As", "As", "As", "Ga", "Ga", "Ga", "Ga", "Ga", "As", "As", "As", "As", "As", "Al", "Al", "Al", "Al", "Al", "As", "As", "As", "As", "As", "Ga", "Ga", "Ga", "Ga", "Ga", "As", "As", "As", "As", "As", "Al", "Al", "Al", "Al", "Al", "As", "As", "As", "As", "As", "Ga", "Ga", "Ga", "Ga", "Ga", "As", "As", "As", "As", "As", "H", "H", "H", "H", "H", "H", "Ti", "Ti", "Ti", "Ti", "Ti", "Ti", "Ti", "Ti", "Ti", "H", "H", "H", "H", "H", "H", "H", "H", "H", "H", "H", "H", "H", "H", "H", "H", "H", "H", "Ti", "Ti", "Ti", "Ti", "Ti", "Ti", "Ti", "Ti", "Ti", "H", "H", "H", "H", "H", "H", "H", "H", "H", "H", "H", "H", "H", "H", "H", "H", "H", "H", "Ti", "Ti", "Ti", "Ti", "Ti", "Ti", "Ti", "Ti", "Ti", "H", "H", "H", "H", "H", "H", "H", "H", "H", "H", "H", "H", "H", "H", "H", "H", "H", "H", "Ti", "Ti", "Ti", "Ti", "Ti", "Ti", "Ti", "Ti", "Ti", "H", "H", "H", "H", "H", "H", "H", "H", "H", "H", "H", "H", "H", "H", "H", "H", "H", "H"], "cartesian_positions_angstrom": [[0.342, 6.318, -15.83], [-2.826, 5.416, -15.789], [-5.934, 4.527, -15.734], [2.56, 4.081, -15.766], [-0.568, 3.167, -15.812], [-10.377, 8.984, -15.718], [-7.24, 9.901, -15.685], [-8.148, 6.776, -15.663], [-5.043, 7.66, -15.679], [-1.008, 4.983, -15.338], [1.229, 2.759, -15.197], [-3.237, 7.213, -15.165], [-8.564, 8.586, -15.11], [-4.133, 4.08, -15.135], [-5.451, 9.484, -15.06], [-7.707, 11.704, -15.086], [-6.353, 6.328, -15.063], [-1.898, 1.872, -15.131], [-5.882, 4.594, -13.869], [2.551, 4.206, -13.901], [-0.585, 3.218, -13.905], [-2.802, 5.435, -13.882], [0.397, 6.405, -13.872], [-5.017, 7.774, -13.782], [-10.329, 9.063, -13.818], [-8.038, 6.876, -13.722], [-7.166, 10.053, -13.733], [-0.931, 5.065, -13.533], [1.265, 2.896, -13.34], [-3.199, 7.328, -13.303], [-8.413, 8.684, -13.253], [-5.377, 9.648, -13.182], [-6.224, 6.328, -13.154], [-4.128, 4.124, -13.18], [-7.769, 11.87, -13.138], [-1.894, 1.903, -13.164], [-1.391, 6.728, -12.949], [-8.97, 10.398, -12.807], [0.698, 4.638, -12.788], [-3.668, 9.101, -12.666], [-0.024, 1.654, -12.617], [-4.411, 5.994, -12.597], [-2.144, 4.002, -11.472], [-6.492, 8.152, -11.381], [-9.945, 7.865, -11.371], [-5.814, 4.114, -11.184], [2.498, 3.986, -11.179], [-2.02, 6.002, -9.987], [-9.997, 9.944, -9.958], [-1.993, 2.029, -9.952], [-6.094, 6.135, -9.902], [-6.018, 9.996, -9.846], [-0.005, 6.006, -8.56], [-4.025, 6.082, -8.556], [0.026, 2.039, -8.548], [-8.04, 10.021, -8.47], [-8.039, 6.019, -8.443], [-4.019, 4.029, -7.156], [-0.011, 0.026, -7.112], [0.026, 4.026, -7.099], [-3.981, 8.019, -7.058], [-8.032, 8.034, -7.043], [-10.056, 8.034, -5.663], [-1.973, 8.03, -5.667], [-6.006, 8.025, -5.656], [2.016, 4.022, -5.666], [-2.01, 4.017, -5.7], [-6.022, 10.037, -4.256], [-2.007, 6.022, -4.256], [-6.022, 6.022, -4.256], [-10.037, 10.037, -4.256], [-2.007, 2.007, -4.256], [-8.029, 6.022, -2.844], [0.0, 6.022, -2.844], [-4.015, 6.022, -2.844], [-8.029, 10.037, -2.844], [0.0, 2.007, -2.844], [-8.029, 8.029, -1.422], [-4.015, 4.015, -1.422], [-4.015, 8.029, -1.422], [0.0, 0.0, -1.422], [0.0, 4.015, -1.422], [-10.037, 8.029, 0.0], [-2.007, 8.029, 0.0], [-6.022, 8.029, 0.0], [2.007, 4.015, 0.0], [-2.007, 4.015, 0.0], [-6.022, 10.037, 1.411], [-2.007, 6.022, 1.411], [-6.022, 6.022, 1.411], [-10.037, 10.037, 1.411], [-2.007, 2.007, 1.411], [-8.029, 6.022, 2.822], [0.0, 6.022, 2.822], [-4.015, 6.022, 2.822], [-8.029, 10.037, 2.822], [0.0, 2.007, 2.822], [-8.029, 8.029, 4.245], [-4.015, 4.015, 4.245], [-4.015, 8.029, 4.245], [0.0, 0.0, 4.245], [0.0, 4.015, 4.245], [-10.044, 8.041, 5.665], [-2.008, 8.0, 5.67], [-6.02, 8.007, 5.659], [2.001, 4.004, 5.663], [-2.016, 4.016, 5.695], [-6.028, 10.028, 7.039], [-6.018, 5.991, 7.067], [-2.031, 1.981, 7.084], [1.97, 2.013, 7.097], [-2.038, 6.023, 7.142], [-8.026, 10.012, 8.448], [-8.038, 6.016, 8.446], [-4.076, 6.044, 8.56], [-0.047, 1.999, 8.529], [0.0, 5.997, 8.536], [-8.016, 8.002, 9.865], [-4.104, 8.106, 9.951], [-11.961, 7.986, 9.891], [-4.005, 4.004, 9.945], [-0.034, 4.0, 9.98], [2.042, 3.512, 11.185], [-2.08, 7.848, 11.245], [-9.927, 7.969, 11.374], [-6.176, 8.52, 11.435], [-2.043, 4.214, 11.497], [-4.026, 6.446, 12.648], [0.335, 2.065, 12.605], [-7.135, 5.666, 12.73], [1.347, 5.34, 12.765], [-8.424, 10.996, 12.778], [-4.764, 3.416, 12.982], [0.058, 3.91, 13.166], [-9.876, 9.786, 13.129], [-2.162, 6.142, 13.217], [-4.389, 8.24, 13.256], [-0.912, 0.779, 13.301], [-6.719, 10.435, 13.245], [-7.677, 7.376, 13.248], [-5.357, 5.227, 13.362], [-3.097, 2.937, 13.544], [-8.077, 9.178, 13.747], [-8.939, 6.036, 13.772], [-11.105, 8.334, 13.799], [-5.816, 7.025, 13.863], [-0.425, 5.627, 13.886], [-1.249, 2.602, 13.89], [-3.473, 4.808, 13.925], [1.789, 3.49, 13.876], [-2.63, 7.897, 13.931], [0.079, 3.902, 15.12], [-9.743, 9.704, 15.078], [-4.389, 8.336, 15.146], [-2.137, 6.13, 15.179], [-7.534, 7.435, 15.118], [-0.804, 0.771, 15.164], [-6.632, 10.554, 15.115], [-5.272, 5.22, 15.231], [-3.044, 3.011, 15.349], [-11.045, 8.357, 15.692], [-8.848, 6.12, 15.719], [-7.949, 9.233, 15.692], [-5.725, 7.02, 15.76], [1.884, 3.452, 15.728], [-1.222, 2.567, 15.786], [-2.587, 7.916, 15.809], [-3.474, 4.82, 15.838], [-0.355, 5.667, 15.841], [-9.268, 7.918, 16.272], [0.578, 2.116, 16.279], [-1.674, 4.356, 16.362], [-3.927, 6.612, 16.358], [-6.161, 8.815, 16.302], [-8.362, 11.04, 16.269], [1.458, 5.243, 16.346], [-4.804, 3.472, 16.39], [-7.055, 5.702, 16.333], [-7.884, 9.276, 17.584], [1.93, 3.487, 17.609], [-0.312, 5.729, 17.701], [-2.549, 7.952, 17.683], [-8.786, 6.154, 17.607], [-11.008, 8.386, 17.583], [-1.209, 2.596, 17.657], [-3.444, 4.829, 17.706], [-5.668, 7.051, 17.648], [-6.094, 8.85, 18.192], [-8.314, 11.073, 18.157], [1.49, 5.279, 18.225], [-4.768, 3.504, 18.277], [-6.993, 5.733, 18.227], [-9.211, 7.952, 18.158], [0.603, 2.157, 18.162], [-1.639, 4.396, 18.242], [-3.873, 6.63, 18.25], [-7.426, 7.529, 18.768], [-9.645, 9.748, 18.715], [0.164, 3.946, 18.76], [-2.084, 6.19, 18.828], [-4.311, 8.426, 18.806], [-6.526, 10.645, 18.744], [-0.72, 0.823, 18.739], [-2.967, 3.062, 18.809], [-5.206, 5.305, 18.828], [-6.058, 8.879, 20.082], [-8.283, 11.112, 20.04], [1.511, 5.327, 20.093], [-4.743, 3.541, 20.148], [-6.958, 5.761, 20.113], [-9.177, 7.983, 20.048], [0.628, 2.196, 20.046], [-1.622, 4.436, 20.118], [-3.846, 6.66, 20.136], [-4.272, 8.453, 20.697], [-6.492, 10.677, 20.631], [-0.698, 0.868, 20.616], [-2.944, 3.1, 20.692], [-5.171, 5.332, 20.72], [-7.385, 7.557, 20.654], [-9.613, 9.787, 20.586], [0.186, 3.995, 20.628], [-2.054, 6.227, 20.712], [-5.598, 7.134, 21.274], [-7.821, 9.356, 21.202], [1.988, 3.549, 21.159], [-0.255, 5.788, 21.242], [-2.483, 8.03, 21.295], [-8.713, 6.244, 21.242], [-10.936, 8.468, 21.168], [-1.132, 2.665, 21.194], [-3.375, 4.904, 21.282], [-4.21, 8.525, 22.587], [-6.438, 10.728, 22.527], [-0.654, 0.934, 22.497], [-2.916, 3.18, 22.574], [-5.116, 5.412, 22.6], [-7.333, 7.621, 22.55], [2.476, 1.817, 22.474], [0.227, 4.059, 22.508], [-2.009, 6.303, 22.598]]}}, {"contact_face": "(001)", "contact_strains_percent": [-0.7, -0.7], "area_angstrom2": 80.6, "formula": "H96Al19As47Ga20Ti56", "electron_barrier_eV": 1.24, "hole_barrier_eV": 0.5, "interface_energy_J_per_m2": 0.93, "rough_electron_barriers_at_the_semiconductors_upper_and_lower_faces_from_the_field_in_its_middle_eV": [1.0, 1.48], "k_mesh": [4, 4, 1], "largest_force_eV_per_angstrom": 0.105, "relaxation_settled": true, "thickest_mixed_layer_angstrom": 0.0, "contact_atoms": 152, "contact_atoms_over_3.6_angstrom_from_the_semiconductors": 98, "structure_from_the_learned_potential": {"lattice_angstrom": [[4.015, 8.029, 0.0], [-8.029, 4.015, 0.0], [-0.789, -3.999, 39.026]], "species": ["H", "H", "H", "H", "H", "H", "H", "H", "H", "H", "H", "H", "H", "H", "H", "H", "Ti", "Ti", "Ti", "Ti", "Ti", "Ti", "Ti", "Ti", "H", "H", "H", "H", "H", "H", "H", "H", "H", "H", "H", "H", "H", "H", "H", "H", "Ti", "Ti", "Ti", "Ti", "Ti", "Ti", "Ti", "Ti", "As", "As", "As", "As", "As", "As", "Al", "Al", "Al", "Al", "As", "As", "As", "As", "As", "Ga", "Ga", "Ga", "Ga", "Ga", "As", "As", "As", "As", "As", "Al", "Al", "Al", "Al", "Al", "As", "As", "As", "As", "As", "Ga", "Ga", "Ga", "Ga", "Ga", "As", "As", "As", "As", "As", "Al", "Al", "Al", "Al", "Al", "As", "As", "As", "As", "As", "Ga", "Ga", "Ga", "Ga", "Ga", "As", "As", "As", "As", "As", "Al", "Al", "Al", "Al", "Al", "As", "As", "As", "As", "As", "Ga", "Ga", "Ga", "Ga", "Ga", "As", "As", "As", "As", "As", "As", "Ti", "Ti", "Ti", "Ti", "Ti", "Ti", "Ti", "Ti", "H", "H", "H", "H", "H", "H", "H", "H", "H", "H", "H", "H", "H", "H", "H", "H", "Ti", "Ti", "Ti", "Ti", "Ti", "Ti", "Ti", "Ti", "H", "H", "H", "H", "H", "H", "H", "H", "H", "H", "H", "H", "H", "H", "H", "H", "Ti", "Ti", "Ti", "Ti", "Ti", "Ti", "Ti", "Ti", "H", "H", "H", "H", "H", "H", "H", "H", "H", "H", "H", "H", "H", "H", "H", "H", "Ti", "Ti", "Ti", "Ti", "Ti", "Ti", "Ti", "Ti", "H", "H", "H", "H", "H", "H", "H", "H", "H", "H", "H", "H", "H", "H", "H", "H", "Ti", "Ti", "Ti", "Ti", "Ti", "Ti", "Ti", "Ti"], "cartesian_positions_angstrom": [[-1.752, 10.737, -16.228], [-2.761, 8.699, -16.227], [-4.814, 9.733, -16.22], [-4.778, 4.716, -16.218], [-3.758, 6.727, -16.22], [-5.813, 7.744, -16.217], [-2.766, 3.726, -16.209], [1.205, 6.744, -16.208], [-0.758, 7.73, -16.209], [-1.778, 5.71, -16.207], [-6.823, 5.734, -16.202], [0.237, 9.72, -16.204], [-3.808, 11.76, -16.202], [0.175, 4.722, -16.201], [2.217, 8.74, -16.192], [-0.803, 2.739, -16.178], [-3.272, 10.212, -15.182], [-5.279, 6.239, -15.163], [1.677, 5.237, -15.162], [-4.249, 3.21, -15.158], [-2.24, 7.201, -15.143], [0.723, 8.23, -15.119], [-0.317, 1.233, -15.102], [-1.315, 4.243, -15.1], [-3.823, 11.665, -14.136], [-4.775, 9.733, -14.114], [-6.772, 5.836, -14.105], [-1.764, 10.64, -14.106], [-4.695, 4.776, -14.08], [-5.824, 7.706, -14.076], [-2.67, 8.762, -14.068], [-3.751, 6.642, -14.057], [-0.885, 2.753, -13.986], [2.178, 8.753, -13.99], [0.285, 9.742, -13.994], [1.155, 6.724, -13.985], [0.144, 4.803, -13.974], [-0.744, 7.689, -13.968], [-2.805, 3.737, -13.942], [-1.778, 5.742, -13.922], [-6.282, 4.218, -13.255], [-4.211, 8.197, -13.165], [2.73, 7.192, -12.979], [0.649, 3.268, -12.936], [-1.185, 9.225, -12.896], [-3.295, 5.251, -12.81], [-2.332, 2.22, -12.718], [-0.324, 6.265, -12.697], [-0.031, 1.114, -11.791], [1.987, 4.989, -11.674], [-4.635, 3.331, -11.58], [-2.453, 7.625, -11.394], [0.943, 8.192, -11.362], [-1.387, 4.176, -11.349], [-1.902, 9.88, -9.937], [-2.002, 2.072, -9.793], [1.922, 6.406, -9.747], [-2.053, 5.92, -9.629], [0.17, 1.994, -8.687], [-4.266, 5.949, -8.686], [-3.966, 10.118, -8.584], [-4.027, 2.01, -8.395], [-0.001, 6.044, -8.336], [-4.027, 7.93, -7.233], [0.043, 0.108, -7.14], [0.005, 3.879, -7.099], [-4.035, 4.132, -7.085], [-0.0, 8.061, -6.947], [-6.029, 4.023, -5.645], [2.036, 4.006, -5.693], [2.065, 8.029, -5.648], [-2.011, 4.008, -5.664], [-2.072, 8.038, -5.663], [-2.007, 10.037, -4.256], [-6.022, 6.022, -4.256], [2.007, 6.022, -4.256], [-2.007, 2.007, -4.256], [-2.007, 6.022, -4.256], [0.0, 10.037, -2.844], [-4.015, 6.022, -2.844], [-4.015, 10.037, -2.844], [0.0, 2.007, -2.844], [0.0, 6.022, -2.844], [-4.015, 4.015, -1.422], [-4.015, 8.029, -1.422], [0.0, 0.0, -1.422], [0.0, 4.015, -1.422], [0.0, 8.029, -1.422], [-6.022, 4.015, 0.0], [2.007, 4.015, 0.0], [2.007, 8.029, 0.0], [-2.007, 4.015, 0.0], [-2.007, 8.029, 0.0], [-2.007, 10.037, 1.411], [-6.022, 6.022, 1.411], [2.007, 6.022, 1.411], [-2.007, 2.007, 1.411], [-2.007, 6.022, 1.411], [0.0, 10.037, 2.822], [-4.015, 6.022, 2.822], [-4.015, 10.037, 2.822], [0.0, 2.007, 2.822], [0.0, 6.022, 2.822], [-4.015, 4.015, 4.245], [-4.015, 8.029, 4.245], [0.0, 0.0, 4.245], [0.0, 4.015, 4.245], [0.0, 8.029, 4.245], [-6.02, 3.992, 5.709], [2.034, 3.987, 5.687], [2.025, 7.96, 5.63], [-2.029, 4.049, 5.697], [-2.03, 8.083, 5.655], [-2.055, 1.941, 6.973], [2.139, 5.987, 7.101], [-5.95, 6.002, 7.116], [-2.074, 6.124, 7.086], [-2.082, 10.026, 7.162], [0.048, 6.062, 8.32], [-0.034, 1.983, 8.34], [-0.008, 9.996, 8.463], [-4.018, 6.109, 8.662], [-4.012, 9.908, 8.752], [-0.678, 4.048, 9.438], [-3.133, 3.987, 9.496], [0.08, 7.958, 9.826], [-0.05, 0.082, 9.848], [-4.12, 7.869, 10.519], [1.982, 8.117, 11.487], [-1.462, 7.19, 11.621], [0.132, 4.284, 11.72], [-6.839, 5.217, 11.735], [-3.143, 3.374, 11.886], [-2.223, 10.232, 11.961], [-0.108, 9.194, 12.908], [-1.019, 2.221, 12.948], [-6.037, 7.257, 13.021], [0.872, 6.293, 13.057], [-4.139, 11.326, 13.109], [-3.186, 8.225, 13.133], [-1.967, 5.213, 13.145], [-5.091, 4.197, 13.258], [-2.57, 1.7, 14.083], [1.424, 4.75, 14.138], [0.382, 7.782, 14.145], [2.384, 6.745, 14.148], [0.468, 2.741, 14.16], [-0.584, 0.792, 14.179], [-1.589, 8.698, 14.181], [-2.575, 6.736, 14.182], [-1.491, 3.666, 14.194], [-5.601, 5.781, 14.199], [-4.643, 7.735, 14.196], [-3.663, 9.772, 14.2], [-4.559, 2.618, 14.216], [-3.53, 4.772, 14.224], [-0.526, 5.75, 14.246], [-6.663, 3.755, 14.276], [-5.129, 9.272, 15.261], [-2.096, 10.233, 15.251], [1.914, 8.268, 15.267], [-3.058, 3.194, 15.274], [-4.08, 6.237, 15.28], [-0.043, 4.223, 15.326], [-1.077, 7.254, 15.326], [-7.109, 5.263, 15.335], [-4.591, 2.715, 16.333], [-4.6, 7.759, 16.343], [2.423, 6.762, 16.345], [-3.571, 4.712, 16.346], [-3.606, 9.755, 16.343], [-2.578, 1.716, 16.353], [-0.594, 0.72, 16.355], [-1.566, 3.724, 16.362], [-6.599, 3.718, 16.351], [0.434, 7.751, 16.358], [-1.586, 8.76, 16.355], [-5.583, 5.743, 16.368], [-0.566, 5.734, 16.373], [-2.583, 6.738, 16.368], [1.442, 4.744, 16.378], [0.432, 2.735, 16.386], [-0.08, 9.257, 17.423], [0.932, 6.249, 17.442], [-4.089, 11.258, 17.421], [-3.092, 8.256, 17.424], [-2.081, 5.23, 17.434], [-1.081, 2.222, 17.44], [-6.086, 7.247, 17.442], [-5.089, 4.221, 17.42], [0.428, 7.754, 18.509], [1.44, 4.74, 18.515], [-3.586, 9.757, 18.507], [-2.582, 6.745, 18.505], [-1.573, 3.73, 18.514], [-0.571, 0.715, 18.509], [-5.585, 5.731, 18.508], [-4.59, 2.725, 18.508], [-2.586, 1.72, 18.51], [2.442, 6.742, 18.512], [-6.596, 3.728, 18.507], [-1.582, 8.751, 18.508], [-0.573, 5.739, 18.515], [0.433, 2.726, 18.516], [-4.583, 7.749, 18.515], [-3.588, 4.733, 18.508], [-2.082, 10.256, 19.589], [-1.076, 7.247, 19.586], [1.936, 8.247, 19.584], [-5.087, 9.255, 19.592], [-4.084, 6.241, 19.588], [-3.082, 3.229, 19.583], [-0.066, 4.234, 19.588], [-7.095, 5.234, 19.588], [-1.575, 8.75, 20.667], [-0.56, 5.743, 20.662], [2.44, 6.745, 20.668], [-4.586, 7.747, 20.671], [-3.575, 4.735, 20.662], [-2.576, 1.724, 20.657], [0.435, 2.727, 20.665], [-6.599, 3.73, 20.67], [-4.585, 2.725, 20.663], [0.435, 7.742, 20.664], [-0.572, 0.719, 20.666], [-3.584, 9.759, 20.676], [-2.577, 6.745, 20.67], [-1.571, 3.728, 20.659], [1.438, 4.738, 20.672], [-5.59, 5.742, 20.669], [-4.097, 11.263, 21.757], [-3.084, 8.254, 21.753], [-0.062, 9.25, 21.737], [0.942, 6.243, 21.751], [-6.095, 7.251, 21.753], [-5.085, 4.232, 21.737], [-2.061, 5.234, 21.737], [-1.075, 2.226, 21.736]]}, "structure_relaxed_in_r2scan": {"lattice_angstrom": [[4.015, 8.029, 0.0], [-8.029, 4.015, 0.0], [-0.774, -3.998, 38.911]], "species": ["H", "H", "H", "H", "H", "H", "H", "H", "H", "H", "H", "H", "H", "H", "H", "H", "Ti", "Ti", "Ti", "Ti", "Ti", "Ti", "Ti", "Ti", "H", "H", "H", "H", "H", "H", "H", "H", "H", "H", "H", "H", "H", "H", "H", "H", "Ti", "Ti", "Ti", "Ti", "Ti", "Ti", "Ti", "Ti", "As", "As", "As", "As", "As", "As", "Al", "Al", "Al", "Al", "As", "As", "As", "As", "As", "Ga", "Ga", "Ga", "Ga", "Ga", "As", "As", "As", "As", "As", "Al", "Al", "Al", "Al", "Al", "As", "As", "As", "As", "As", "Ga", "Ga", "Ga", "Ga", "Ga", "As", "As", "As", "As", "As", "Al", "Al", "Al", "Al", "Al", "As", "As", "As", "As", "As", "Ga", "Ga", "Ga", "Ga", "Ga", "As", "As", "As", "As", "As", "Al", "Al", "Al", "Al", "Al", "As", "As", "As", "As", "As", "Ga", "Ga", "Ga", "Ga", "Ga", "As", "As", "As", "As", "As", "As", "Ti", "Ti", "Ti", "Ti", "Ti", "Ti", "Ti", "Ti", "H", "H", "H", "H", "H", "H", "H", "H", "H", "H", "H", "H", "H", "H", "H", "H", "Ti", "Ti", "Ti", "Ti", "Ti", "Ti", "Ti", "Ti", "H", "H", "H", "H", "H", "H", "H", "H", "H", "H", "H", "H", "H", "H", "H", "H", "Ti", "Ti", "Ti", "Ti", "Ti", "Ti", "Ti", "Ti", "H", "H", "H", "H", "H", "H", "H", "H", "H", "H", "H", "H", "H", "H", "H", "H", "Ti", "Ti", "Ti", "Ti", "Ti", "Ti", "Ti", "Ti", "H", "H", "H", "H", "H", "H", "H", "H", "H", "H", "H", "H", "H", "H", "H", "H", "Ti", "Ti", "Ti", "Ti", "Ti", "Ti", "Ti", "Ti"], "cartesian_positions_angstrom": [[-1.751, 10.727, -16.191], [-2.759, 8.72, -16.209], [-4.808, 9.744, -16.205], [-4.773, 4.707, -16.189], [-3.766, 6.71, -16.204], [-5.822, 7.728, -16.203], [-2.766, 3.72, -16.182], [1.2, 6.754, -16.194], [-0.748, 7.741, -16.196], [-1.78, 5.698, -16.196], [-6.831, 5.734, -16.177], [0.232, 9.717, -16.178], [-3.816, 11.755, -16.181], [0.175, 4.717, -16.195], [2.216, 8.736, -16.166], [-0.8, 2.723, -16.163], [-3.272, 10.222, -15.155], [-5.288, 6.228, -15.148], [1.674, 5.236, -15.202], [-4.242, 3.193, -15.148], [-2.232, 7.212, -15.182], [0.722, 8.242, -15.095], [-0.313, 1.222, -15.101], [-1.3, 4.224, -15.096], [-3.833, 11.678, -14.097], [-4.805, 9.754, -14.122], [-6.794, 5.817, -14.073], [-1.747, 10.641, -14.076], [-4.708, 4.761, -14.067], [-5.852, 7.715, -14.081], [-2.648, 8.755, -14.062], [-3.725, 6.64, -14.084], [-0.868, 2.743, -13.968], [2.186, 8.757, -13.98], [0.293, 9.729, -13.946], [1.162, 6.717, -14.001], [0.161, 4.782, -13.992], [-0.737, 7.707, -13.96], [-2.779, 3.709, -13.943], [-1.75, 5.748, -13.961], [-6.286, 4.204, -13.238], [-4.22, 8.2, -13.242], [2.691, 7.2, -13.001], [0.626, 3.279, -12.939], [-1.16, 9.205, -12.836], [-3.23, 5.245, -12.886], [-2.299, 2.211, -12.682], [-0.306, 6.254, -12.756], [-0.048, 1.097, -11.771], [2.017, 5.01, -11.699], [-4.573, 3.344, -11.617], [-2.475, 7.521, -11.481], [0.909, 8.172, -11.367], [-1.377, 4.213, -11.365], [-1.881, 9.839, -9.981], [-2.006, 2.058, -9.826], [1.908, 6.375, -9.734], [-2.082, 5.915, -9.61], [0.14, 2.017, -8.669], [-4.291, 5.95, -8.66], [-3.95, 10.103, -8.605], [-4.024, 2.009, -8.403], [-0.022, 6.049, -8.328], [-4.023, 7.929, -7.215], [0.048, 0.103, -7.155], [-0.007, 3.894, -7.08], [-4.045, 4.12, -7.076], [0.004, 8.068, -6.943], [-6.036, 4.02, -5.65], [2.031, 4.012, -5.696], [2.072, 8.027, -5.658], [-2.022, 4.009, -5.662], [-2.068, 8.039, -5.665], [-2.007, 10.037, -4.256], [-6.022, 6.022, -4.256], [2.007, 6.022, -4.256], [-2.007, 2.007, -4.256], [-2.007, 6.022, -4.256], [0.0, 10.037, -2.844], [-4.015, 6.022, -2.844], [-4.015, 10.037, -2.844], [0.0, 2.007, -2.844], [0.0, 6.022, -2.844], [-4.015, 4.015, -1.422], [-4.015, 8.029, -1.422], [0.0, 0.0, -1.422], [0.0, 4.015, -1.422], [0.0, 8.029, -1.422], [-6.022, 4.015, 0.0], [2.007, 4.015, 0.0], [2.007, 8.029, 0.0], [-2.007, 4.015, 0.0], [-2.007, 8.029, 0.0], [-2.007, 10.037, 1.411], [-6.022, 6.022, 1.411], [2.007, 6.022, 1.411], [-2.007, 2.007, 1.411], [-2.007, 6.022, 1.411], [0.0, 10.037, 2.822], [-4.015, 6.022, 2.822], [-4.015, 10.037, 2.822], [0.0, 2.007, 2.822], [0.0, 6.022, 2.822], [-4.015, 4.015, 4.245], [-4.015, 8.029, 4.245], [0.0, 0.0, 4.245], [0.0, 4.015, 4.245], [0.0, 8.029, 4.245], [-6.019, 4.003, 5.706], [2.03, 3.976, 5.68], [2.024, 7.965, 5.632], [-2.026, 4.049, 5.695], [-2.029, 8.08, 5.66], [-2.044, 1.944, 6.986], [2.138, 5.979, 7.08], [-5.946, 6.003, 7.134], [-2.076, 6.118, 7.098], [-2.086, 10.036, 7.154], [0.06, 6.047, 8.321], [-0.027, 1.976, 8.376], [-0.011, 9.987, 8.462], [-4.012, 6.112, 8.693], [-4.022, 9.915, 8.731], [-0.677, 4.049, 9.478], [-3.144, 3.973, 9.533], [0.081, 7.948, 9.815], [-0.062, 0.062, 9.89], [-4.096, 7.924, 10.531], [1.958, 8.129, 11.545], [-1.385, 7.245, 11.707], [0.091, 4.301, 11.785], [-6.873, 5.238, 11.818], [-3.172, 3.408, 11.927], [-2.263, 10.234, 11.872], [-0.15, 9.222, 12.982], [-1.044, 2.231, 13.009], [-6.062, 7.279, 13.103], [0.89, 6.336, 13.093], [-4.152, 11.334, 13.1], [-3.21, 8.25, 13.12], [-1.99, 5.236, 13.219], [-5.112, 4.189, 13.317], [-2.589, 1.705, 14.127], [1.42, 4.78, 14.172], [0.389, 7.804, 14.17], [2.396, 6.779, 14.164], [0.444, 2.735, 14.206], [-0.598, 0.776, 14.191], [-1.616, 8.724, 14.205], [-2.591, 6.763, 14.201], [-1.522, 3.689, 14.234], [-5.598, 5.774, 14.228], [-4.632, 7.751, 14.207], [-3.661, 9.791, 14.189], [-4.587, 2.636, 14.252], [-3.542, 4.745, 14.26], [-0.526, 5.773, 14.258], [-6.679, 3.727, 14.286], [-5.119, 9.28, 15.253], [-2.114, 10.231, 15.32], [1.918, 8.271, 15.302], [-3.067, 3.195, 15.345], [-4.082, 6.248, 15.278], [-0.049, 4.233, 15.357], [-1.081, 7.261, 15.351], [-7.111, 5.253, 15.36], [-4.6, 2.712, 16.369], [-4.599, 7.765, 16.342], [2.43, 6.762, 16.356], [-3.573, 4.731, 16.372], [-3.62, 9.752, 16.356], [-2.58, 1.712, 16.381], [-0.592, 0.714, 16.373], [-1.569, 3.729, 16.385], [-6.604, 3.725, 16.378], [0.435, 7.753, 16.374], [-1.586, 8.757, 16.372], [-5.582, 5.749, 16.372], [-0.565, 5.746, 16.39], [-2.59, 6.744, 16.372], [1.451, 4.748, 16.372], [0.434, 2.735, 16.39], [-0.08, 9.252, 17.452], [0.94, 6.249, 17.454], [-4.087, 11.259, 17.445], [-3.09, 8.255, 17.429], [-2.074, 5.238, 17.458], [-1.072, 2.222, 17.453], [-6.083, 7.249, 17.445], [-5.086, 4.228, 17.437], [0.433, 7.748, 18.496], [1.45, 4.741, 18.492], [-3.581, 9.754, 18.492], [-2.58, 6.752, 18.489], [-1.569, 3.73, 18.497], [-0.564, 0.719, 18.495], [-5.58, 5.738, 18.49], [-4.591, 2.729, 18.498], [-2.58, 1.72, 18.493], [2.445, 6.737, 18.492], [-6.591, 3.727, 18.494], [-1.588, 8.749, 18.496], [-0.565, 5.744, 18.498], [0.442, 2.723, 18.495], [-4.58, 7.747, 18.489], [-3.584, 4.736, 18.491], [-2.078, 10.254, 19.56], [-1.072, 7.246, 19.551], [1.944, 8.243, 19.542], [-5.078, 9.249, 19.554], [-4.077, 6.243, 19.552], [-3.077, 3.229, 19.548], [-0.055, 4.234, 19.542], [-7.084, 5.234, 19.553], [-1.572, 8.748, 20.611], [-0.544, 5.742, 20.598], [2.443, 6.74, 20.605], [-4.57, 7.748, 20.615], [-3.569, 4.74, 20.604], [-2.564, 1.72, 20.592], [0.443, 2.733, 20.596], [-6.585, 3.729, 20.611], [-4.581, 2.723, 20.604], [0.445, 7.733, 20.6], [-0.569, 0.719, 20.596], [-3.576, 9.747, 20.618], [-2.574, 6.748, 20.61], [-1.558, 3.73, 20.59], [1.444, 4.739, 20.607], [-5.577, 5.739, 20.608], [-4.088, 11.261, 21.649], [-3.068, 8.248, 21.686], [-0.048, 9.241, 21.633], [0.952, 6.238, 21.668], [-6.087, 7.251, 21.651], [-5.069, 4.229, 21.662], [-2.045, 5.236, 21.633], [-1.064, 2.229, 21.636]]}}, {"contact_face": "(101)", "contact_strains_percent": [5.3, -0.6], "area_angstrom2": 96.7, "formula": "H101Al24As54Ga24Ti55", "electron_barrier_eV": 0.62, "hole_barrier_eV": 1.12, "interface_energy_J_per_m2": 0.83, "k_mesh": [4, 2, 1], "largest_force_eV_per_angstrom": 0.059, "relaxation_settled": true, "thickest_mixed_layer_angstrom": 0.0, "contact_atoms": 156, "contact_atoms_over_3.6_angstrom_from_the_semiconductors": 99, "structure_from_the_learned_potential": {"lattice_angstrom": [[8.029, 0.0, 0.0], [0.0, 12.044, 0.0], [-0.228, 2.851, 36.469]], "species": ["Ti", "Ti", "Ti", "Ti", "Ti", "Ti", "Ti", "Ti", "Ti", "Ti", "Ti", "H", "H", "H", "H", "H", "H", "H", "H", "H", "H", "H", "H", "H", "H", "H", "H", "H", "H", "H", "H", "H", "H", "Ti", "Ti", "Ti", "Ti", "Ti", "Ti", "Ti", "Ti", "Ti", "Ti", "Ti", "H", "H", "H", "H", "H", "H", "H", "As", "As", "As", "As", "As", "As", "Al", "Al", "Al", "Al", "Al", "Al", "As", "As", "As", "As", "As", "As", "Ga", "Ga", "Ga", "Ga", "Ga", "Ga", "As", "As", "As", "As", "As", "As", "Al", "Al", "Al", "Al", "Al", "Al", "As", "As", "As", "As", "As", "As", "Ga", "Ga", "Ga", "Ga", "Ga", "Ga", "As", "As", "As", "As", "As", "As", "Al", "Al", "Al", "Al", "Al", "Al", "As", "As", "As", "As", "As", "As", "Ga", "Ga", "Ga", "Ga", "Ga", "Ga", "As", "As", "As", "As", "As", "As", "Al", "Al", "Al", "Al", "Al", "Al", "As", "As", "As", "As", "As", "As", "Ga", "Ga", "Ga", "Ga", "Ga", "Ga", "As", "As", "As", "As", "As", "As", "H", "H", "H", "H", "H", "H", "Ti", "Ti", "Ti", "Ti", "Ti", "Ti", "Ti", "Ti", "Ti", "Ti", "Ti", "H", "H", "H", "H", "H", "H", "H", "H", "H", "H", "H", "H", "H", "H", "H", "H", "H", "H", "H", "H", "H", "H", "Ti", "Ti", "Ti", "Ti", "Ti", "Ti", "Ti", "Ti", "Ti", "Ti", "Ti", "H", "H", "H", "H", "H", "H", "H", "H", "H", "H", "H", "H", "H", "H", "H", "H", "H", "H", "H", "H", "H", "H", "Ti", "Ti", "Ti", "Ti", "Ti", "Ti", "Ti", "Ti", "Ti", "Ti", "Ti", "H", "H", "H", "H", "H", "H", "H", "H", "H", "H", "H", "H", "H", "H", "H", "H", "H", "H", "H", "H", "H", "H"], "cartesian_positions_angstrom": [[6.048, 3.242, -15.813], [6.852, 6.562, -15.824], [4.596, 8.754, -15.801], [2.373, 10.928, -15.782], [0.21, 1.08, -15.776], [5.313, 12.012, -15.775], [1.684, 7.631, -15.793], [7.493, 9.836, -15.772], [3.911, 5.436, -15.749], [3.133, 2.166, -15.747], [1.007, 4.365, -15.743], [5.062, 6.95, -15.258], [7.23, 4.722, -15.208], [6.467, 1.44, -15.19], [2.819, 9.103, -15.177], [3.538, 0.341, -15.162], [0.61, 11.306, -15.153], [1.374, 2.539, -15.134], [5.732, 10.2, -15.137], [7.962, 8.029, -15.134], [4.282, 3.609, -15.122], [2.173, 5.829, -15.07], [5.23, 5.1, -14.057], [1.629, 7.641, -13.92], [5.357, 11.991, -13.898], [5.969, 3.244, -13.914], [4.6, 8.71, -13.902], [2.316, 10.965, -13.877], [6.819, 6.562, -13.89], [0.14, 1.049, -13.858], [1.019, 4.314, -13.846], [7.402, 9.819, -13.833], [3.085, 2.156, -13.816], [4.998, 6.853, -13.409], [6.386, 1.51, -13.306], [7.267, 4.663, -13.31], [3.629, 0.286, -13.274], [2.802, 9.124, -13.282], [0.494, 11.305, -13.263], [1.3, 2.453, -13.243], [5.647, 10.168, -13.215], [7.969, 8.014, -13.183], [4.207, 3.72, -13.174], [2.149, 5.898, -13.138], [3.303, 7.36, -13.094], [1.03, 9.595, -12.829], [7.621, 2.863, -12.706], [0.314, 6.13, -12.674], [4.648, 1.84, -12.65], [3.925, 10.537, -12.578], [3.921, 5.54, -12.539], [6.051, 8.114, -11.417], [6.495, 11.9, -11.388], [1.973, 0.194, -11.365], [2.19, 3.961, -11.354], [5.878, 4.057, -11.258], [1.653, 7.957, -11.216], [1.969, 10.098, -9.995], [6.102, 1.982, -9.974], [5.989, 6.094, -9.929], [6.034, 10.022, -9.878], [2.005, 5.969, -9.871], [2.008, 2.055, -9.821], [3.98, 10.064, -8.571], [4.082, 1.974, -8.554], [8.003, 6.001, -8.53], [0.017, 10.038, -8.51], [4.011, 6.049, -8.509], [-0.004, 2.025, -8.476], [4.044, 4.006, -7.117], [0.015, 8.016, -7.101], [4.001, 8.056, -7.093], [4.016, 12.043, -7.094], [8.028, 12.041, -7.075], [8.009, 4.032, -7.06], [6.018, -0.004, -5.671], [6.013, 4.015, -5.656], [6.025, 8.035, -5.689], [2.013, -0.001, -5.673], [2.023, 4.012, -5.691], [2.006, 8.033, -5.669], [6.022, 10.037, -4.256], [6.022, 2.007, -4.256], [6.022, 6.022, -4.256], [2.007, 10.037, -4.256], [2.007, 2.007, -4.256], [2.007, 6.022, -4.256], [0.0, 10.037, -2.844], [0.0, 2.007, -2.844], [0.0, 6.022, -2.844], [4.015, 10.037, -2.844], [4.015, 2.007, -2.844], [4.015, 6.022, -2.844], [0.0, 0.0, -1.422], [8.029, 4.015, -1.422], [8.029, 8.029, -1.422], [4.015, 12.044, -1.422], [4.015, 4.015, -1.422], [4.015, 8.029, -1.422], [6.022, 0.0, 0.0], [6.022, 4.015, 0.0], [6.022, 8.029, 0.0], [2.007, 0.0, 0.0], [2.007, 4.015, 0.0], [2.007, 8.029, 0.0], [6.022, 10.037, 1.411], [6.022, 2.007, 1.411], [6.022, 6.022, 1.411], [2.007, 10.037, 1.411], [2.007, 2.007, 1.411], [2.007, 6.022, 1.411], [0.0, 10.037, 2.822], [0.0, 2.007, 2.822], [0.0, 6.022, 2.822], [4.015, 10.037, 2.822], [4.015, 2.007, 2.822], [4.015, 6.022, 2.822], [0.0, 0.0, 4.245], [8.029, 4.015, 4.245], [8.029, 8.029, 4.245], [4.015, 12.044, 4.245], [4.015, 4.015, 4.245], [4.015, 8.029, 4.245], [6.024, 0.016, 5.658], [6.017, 4.026, 5.686], [6.024, 8.017, 5.685], [2.008, 0.007, 5.692], [2.011, 3.982, 5.699], [2.006, 8.018, 5.666], [6.024, 10.056, 7.036], [2.046, 10.024, 7.058], [1.969, 6.011, 7.06], [6.009, 2.01, 7.07], [6.028, 6.019, 7.114], [2.012, 1.989, 7.149], [0.011, 10.022, 8.412], [3.963, 6.054, 8.467], [4.053, 10.056, 8.488], [7.974, 2.056, 8.533], [4.06, 1.935, 8.571], [0.013, 5.974, 8.569], [0.023, 12.028, 9.788], [3.966, 4.036, 9.803], [8.018, 8.048, 9.858], [4.04, 8.049, 9.877], [4.053, 11.968, 10.032], [7.95, 4.003, 10.059], [2.016, 8.536, 11.176], [6.261, 11.392, 11.349], [2.112, 3.621, 11.362], [1.888, 0.073, 11.361], [6.031, 7.842, 11.36], [5.783, 4.276, 11.416], [8.019, 5.728, 12.516], [4.341, 1.356, 12.56], [7.252, 2.35, 12.584], [2.867, 6.644, 12.62], [3.6, 10.105, 12.618], [0.549, 8.95, 12.893], [3.971, 8.198, 13.068], [1.813, 10.325, 13.134], [0.318, 3.916, 13.146], [7.722, 0.61, 13.163], [2.595, 1.749, 13.183], [6.853, 9.465, 13.184], [6.294, 6.06, 13.205], [1.13, 7.124, 13.208], [3.374, 4.966, 13.219], [4.647, 11.606, 13.24], [5.564, 2.664, 13.336], [0.052, 10.855, 13.748], [4.516, 6.424, 13.771], [0.825, 2.078, 13.775], [3.764, 3.163, 13.808], [7.34, 7.577, 13.794], [1.582, 5.295, 13.81], [5.1, 9.732, 13.798], [2.883, 11.924, 13.81], [5.963, 0.88, 13.856], [6.63, 4.233, 13.873], [2.293, 8.567, 13.859], [3.993, 8.242, 15.025], [7.649, 0.589, 15.07], [0.353, 3.885, 15.073], [1.784, 10.42, 15.079], [2.527, 1.699, 15.094], [6.891, 9.362, 15.082], [3.271, 4.963, 15.101], [1.084, 7.175, 15.106], [6.197, 6.079, 15.116], [4.705, 11.537, 15.126], [5.46, 2.785, 15.203], [0.76, 2.072, 15.694], [4.421, 6.448, 15.7], [2.928, 11.912, 15.701], [0.03, 10.832, 15.692], [5.118, 9.718, 15.693], [1.501, 5.343, 15.71], [7.339, 7.555, 15.709], [3.676, 3.165, 15.737], [2.251, 8.617, 15.725], [6.63, 4.26, 15.745], [5.888, 0.949, 15.743], [1.165, 0.254, 16.294], [6.286, 11.171, 16.3], [3.362, 10.105, 16.305], [1.904, 3.531, 16.311], [7.03, 2.432, 16.329], [4.097, 1.334, 16.311], [2.653, 6.804, 16.32], [7.768, 5.745, 16.314], [4.842, 4.635, 16.314], [0.466, 9.018, 16.293], [5.563, 7.918, 16.284], [0.682, 2.072, 17.604], [5.788, 0.977, 17.635], [2.87, 11.916, 17.605], [1.431, 5.362, 17.615], [6.532, 4.27, 17.638], [3.598, 3.167, 17.628], [2.165, 8.631, 17.624], [7.273, 7.551, 17.606], [4.342, 6.451, 17.604], [7.99, 10.824, 17.595], [5.071, 9.73, 17.597], [1.828, 3.546, 18.21], [6.943, 2.45, 18.217], [4.009, 1.353, 18.204], [2.58, 6.825, 18.22], [7.694, 5.746, 18.209], [4.748, 4.64, 18.206], [3.306, 10.104, 18.202], [0.394, 9.017, 18.187], [5.497, 7.921, 18.18], [1.097, 0.257, 18.193], [6.217, 11.203, 18.193], [2.237, 1.724, 18.79], [7.36, 0.628, 18.795], [4.446, 11.58, 18.776], [2.981, 5.007, 18.816], [0.063, 3.925, 18.798], [5.165, 2.819, 18.798], [3.736, 8.294, 18.817], [0.814, 7.208, 18.816], [5.914, 6.107, 18.768], [1.534, 10.484, 18.776], [6.651, 9.387, 18.757], [1.752, 3.555, 20.108], [6.858, 2.453, 20.109], [3.926, 1.366, 20.099], [2.528, 6.826, 20.119], [7.623, 5.755, 20.105], [4.666, 4.628, 20.1], [3.236, 10.103, 20.094], [0.355, 9.001, 20.086], [5.443, 7.931, 20.083], [1.011, 0.255, 20.092], [6.147, 11.216, 20.09]]}, "structure_relaxed_in_r2scan": {"lattice_angstrom": [[8.029, 0.0, 0.0], [0.0, 12.044, 0.0], [-0.308, 2.878, 36.489]], "species": ["Ti", "Ti", "Ti", "Ti", "Ti", "Ti", "Ti", "Ti", "Ti", "Ti", "Ti", "H", "H", "H", "H", "H", "H", "H", "H", "H", "H", "H", "H", "H", "H", "H", "H", "H", "H", "H", "H", "H", "H", "Ti", "Ti", "Ti", "Ti", "Ti", "Ti", "Ti", "Ti", "Ti", "Ti", "Ti", "H", "H", "H", "H", "H", "H", "H", "As", "As", "As", "As", "As", "As", "Al", "Al", "Al", "Al", "Al", "Al", "As", "As", "As", "As", "As", "As", "Ga", "Ga", "Ga", "Ga", "Ga", "Ga", "As", "As", "As", "As", "As", "As", "Al", "Al", "Al", "Al", "Al", "Al", "As", "As", "As", "As", "As", "As", "Ga", "Ga", "Ga", "Ga", "Ga", "Ga", "As", "As", "As", "As", "As", "As", "Al", "Al", "Al", "Al", "Al", "Al", "As", "As", "As", "As", "As", "As", "Ga", "Ga", "Ga", "Ga", "Ga", "Ga", "As", "As", "As", "As", "As", "As", "Al", "Al", "Al", "Al", "Al", "Al", "As", "As", "As", "As", "As", "As", "Ga", "Ga", "Ga", "Ga", "Ga", "Ga", "As", "As", "As", "As", "As", "As", "H", "H", "H", "H", "H", "H", "Ti", "Ti", "Ti", "Ti", "Ti", "Ti", "Ti", "Ti", "Ti", "Ti", "Ti", "H", "H", "H", "H", "H", "H", "H", "H", "H", "H", "H", "H", "H", "H", "H", "H", "H", "H", "H", "H", "H", "H", "Ti", "Ti", "Ti", "Ti", "Ti", "Ti", "Ti", "Ti", "Ti", "Ti", "Ti", "H", "H", "H", "H", "H", "H", "H", "H", "H", "H", "H", "H", "H", "H", "H", "H", "H", "H", "H", "H", "H", "H", "Ti", "Ti", "Ti", "Ti", "Ti", "Ti", "Ti", "Ti", "Ti", "Ti", "Ti", "H", "H", "H", "H", "H", "H", "H", "H", "H", "H", "H", "H", "H", "H", "H", "H", "H", "H", "H", "H", "H", "H"], "cartesian_positions_angstrom": [[6.056, 3.26, -15.811], [6.842, 6.554, -15.817], [4.608, 8.743, -15.812], [2.405, 10.93, -15.797], [0.228, 1.071, -15.769], [5.343, 12.02, -15.762], [1.702, 7.647, -15.794], [7.509, 9.83, -15.776], [3.854, 5.45, -15.81], [3.153, 2.171, -15.747], [0.988, 4.37, -15.749], [5.059, 6.901, -15.278], [7.238, 4.739, -15.19], [6.494, 1.46, -15.175], [2.844, 9.119, -15.207], [3.574, 0.349, -15.16], [0.631, 11.297, -15.162], [1.396, 2.531, -15.144], [5.756, 10.188, -15.124], [7.986, 8.023, -15.134], [4.294, 3.677, -15.11], [2.156, 5.826, -15.084], [5.438, 5.084, -13.662], [1.657, 7.639, -13.919], [5.358, 11.994, -13.886], [5.972, 3.281, -13.911], [4.582, 8.708, -13.916], [2.31, 10.962, -13.89], [6.802, 6.599, -13.887], [0.126, 1.072, -13.826], [1.01, 4.335, -13.859], [7.392, 9.82, -13.816], [3.1, 2.188, -13.809], [4.939, 6.84, -13.453], [6.34, 1.553, -13.308], [7.252, 4.677, -13.297], [3.628, 0.285, -13.284], [2.786, 9.091, -13.326], [0.45, 11.311, -13.295], [1.303, 2.476, -13.272], [5.63, 10.168, -13.203], [7.984, 8.011, -13.191], [4.211, 3.769, -13.169], [2.164, 5.886, -13.162], [3.327, 7.375, -12.868], [1.021, 9.606, -12.823], [7.639, 2.883, -12.72], [0.315, 6.146, -12.661], [4.624, 1.846, -12.642], [3.91, 10.52, -12.58], [3.894, 5.551, -12.567], [6.025, 8.073, -11.459], [6.52, 11.899, -11.424], [1.966, 0.19, -11.391], [2.181, 3.955, -11.371], [5.877, 3.989, -11.205], [1.62, 8.003, -11.186], [1.963, 10.126, -9.999], [6.108, 1.925, -9.954], [5.988, 6.071, -9.959], [6.02, 10.0, -9.938], [2.011, 5.979, -9.909], [1.992, 2.051, -9.855], [3.983, 10.061, -8.569], [4.065, 1.961, -8.546], [8.004, 5.998, -8.533], [-0.004, 10.045, -8.512], [4.012, 6.04, -8.507], [0.004, 2.005, -8.452], [4.037, 3.998, -7.126], [0.011, 8.018, -7.116], [3.996, 8.054, -7.107], [4.004, 12.034, -7.097], [8.019, 12.027, -7.066], [8.004, 4.027, -7.07], [6.005, -0.002, -5.664], [6.007, 4.014, -5.657], [6.021, 8.033, -5.691], [2.006, -0.006, -5.664], [2.018, 4.012, -5.689], [2.002, 8.033, -5.672], [6.022, 10.037, -4.256], [6.022, 2.007, -4.256], [6.022, 6.022, -4.256], [2.007, 10.037, -4.256], [2.007, 2.007, -4.256], [2.007, 6.022, -4.256], [0.0, 10.037, -2.844], [0.0, 2.007, -2.844], [0.0, 6.022, -2.844], [4.015, 10.037, -2.844], [4.015, 2.007, -2.844], [4.015, 6.022, -2.844], [0.0, 0.0, -1.422], [8.029, 4.015, -1.422], [8.029, 8.029, -1.422], [4.015, 12.044, -1.422], [4.015, 4.015, -1.422], [4.015, 8.029, -1.422], [6.022, 0.0, 0.0], [6.022, 4.015, 0.0], [6.022, 8.029, 0.0], [2.007, 0.0, 0.0], [2.007, 4.015, 0.0], [2.007, 8.029, 0.0], [6.022, 10.037, 1.411], [6.022, 2.007, 1.411], [6.022, 6.022, 1.411], [2.007, 10.037, 1.411], [2.007, 2.007, 1.411], [2.007, 6.022, 1.411], [0.0, 10.037, 2.822], [0.0, 2.007, 2.822], [0.0, 6.022, 2.822], [4.015, 10.037, 2.822], [4.015, 2.007, 2.822], [4.015, 6.022, 2.822], [0.0, 0.0, 4.245], [8.029, 4.015, 4.245], [8.029, 8.029, 4.245], [4.015, 12.044, 4.245], [4.015, 4.015, 4.245], [4.015, 8.029, 4.245], [6.027, 0.025, 5.645], [6.021, 4.023, 5.669], [6.03, 8.02, 5.67], [2.013, 0.008, 5.679], [2.014, 3.984, 5.687], [2.008, 8.023, 5.654], [6.044, 10.063, 7.034], [2.067, 10.026, 7.068], [1.987, 6.015, 7.063], [6.024, 2.017, 7.08], [6.05, 6.015, 7.106], [2.032, 1.987, 7.155], [0.03, 10.048, 8.408], [3.994, 6.054, 8.451], [4.082, 10.048, 8.486], [8.0, 2.061, 8.531], [4.079, 1.928, 8.573], [0.03, 5.974, 8.56], [0.022, 12.045, 9.831], [3.987, 4.039, 9.807], [8.001, 8.058, 9.848], [4.046, 8.037, 9.888], [4.113, 11.947, 10.082], [7.997, 4.003, 10.094], [2.019, 8.515, 11.137], [6.31, 11.323, 11.397], [2.174, 3.625, 11.397], [1.923, 0.095, 11.349], [6.048, 7.822, 11.36], [5.803, 4.273, 11.415], [8.084, 5.7, 12.523], [4.4, 1.326, 12.579], [7.31, 2.309, 12.562], [2.906, 6.588, 12.587], [3.634, 10.089, 12.601], [0.566, 8.935, 12.789], [3.972, 8.194, 13.09], [1.852, 10.301, 13.113], [0.379, 3.881, 13.197], [7.779, 0.563, 13.183], [2.655, 1.722, 13.178], [6.886, 9.411, 13.214], [6.36, 6.05, 13.198], [1.206, 7.101, 13.238], [3.466, 4.94, 13.257], [4.668, 11.573, 13.287], [5.65, 2.636, 13.34], [0.084, 10.809, 13.744], [4.573, 6.418, 13.731], [0.881, 2.041, 13.738], [3.829, 3.13, 13.785], [7.396, 7.565, 13.799], [1.641, 5.275, 13.821], [5.125, 9.7, 13.786], [2.904, 11.897, 13.803], [6.002, 0.848, 13.859], [6.671, 4.21, 13.861], [2.302, 8.556, 13.848], [3.975, 8.239, 15.025], [7.643, 0.574, 15.07], [0.334, 3.878, 15.091], [1.768, 10.418, 15.056], [2.506, 1.699, 15.08], [6.88, 9.352, 15.092], [3.267, 4.959, 15.111], [1.064, 7.162, 15.118], [6.18, 6.082, 15.096], [4.68, 11.533, 15.142], [5.446, 2.774, 15.181], [0.738, 2.071, 15.683], [4.407, 6.445, 15.696], [2.902, 11.912, 15.693], [0.025, 10.823, 15.694], [5.117, 9.715, 15.706], [1.486, 5.343, 15.722], [7.33, 7.533, 15.718], [3.668, 3.156, 15.727], [2.222, 8.618, 15.717], [6.596, 4.251, 15.737], [5.871, 0.951, 15.753], [1.153, 0.25, 16.296], [6.28, 11.179, 16.317], [3.35, 10.1, 16.288], [1.899, 3.526, 16.314], [7.016, 2.435, 16.332], [4.085, 1.33, 16.321], [2.642, 6.808, 16.319], [7.75, 5.726, 16.325], [4.826, 4.628, 16.328], [0.448, 9.009, 16.307], [5.556, 7.905, 16.292], [0.642, 2.091, 17.589], [5.755, 0.994, 17.63], [2.829, 11.946, 17.593], [1.38, 5.371, 17.618], [6.484, 4.278, 17.627], [3.559, 3.182, 17.616], [2.112, 8.648, 17.604], [7.225, 7.56, 17.611], [4.293, 6.458, 17.594], [7.95, 10.84, 17.593], [5.028, 9.75, 17.596], [1.788, 3.559, 18.213], [6.909, 2.466, 18.225], [3.982, 1.372, 18.21], [2.529, 6.836, 18.219], [7.644, 5.749, 18.222], [4.707, 4.65, 18.218], [3.254, 10.13, 18.184], [0.352, 9.032, 18.21], [5.446, 7.929, 18.192], [1.059, 0.279, 18.189], [6.188, 11.222, 18.208], [2.212, 1.745, 18.803], [7.331, 0.65, 18.818], [4.41, 11.592, 18.79], [2.944, 5.022, 18.838], [0.03, 3.936, 18.828], [5.135, 2.838, 18.827], [3.686, 8.316, 18.79], [0.763, 7.214, 18.831], [5.87, 6.118, 18.8], [1.494, 10.513, 18.8], [6.609, 9.401, 18.788], [1.696, 3.586, 20.114], [6.798, 2.479, 20.117], [3.877, 1.394, 20.106], [2.428, 6.852, 20.121], [7.541, 5.772, 20.119], [4.608, 4.664, 20.118], [3.156, 10.143, 20.076], [0.27, 9.046, 20.118], [5.349, 7.962, 20.098], [0.951, 0.294, 20.098], [6.08, 11.244, 20.106]]}}, {"contact_face": "(101)", "contact_strains_percent": [-1.1, -2.9], "area_angstrom2": 96.7, "formula": "H112Al24As54Ga24Ti60", "electron_barrier_eV": 0.77, "hole_barrier_eV": 0.97, "interface_energy_J_per_m2": 1.04, "rough_electron_barriers_at_the_semiconductors_upper_and_lower_faces_from_the_field_in_its_middle_eV": [0.7, 0.84], "k_mesh": [4, 4, 1], "largest_force_eV_per_angstrom": 0.106, "relaxation_settled": true, "thickest_mixed_layer_angstrom": 0.1, "contact_atoms": 172, "contact_atoms_over_3.6_angstrom_from_the_semiconductors": 111, "structure_from_the_learned_potential": {"lattice_angstrom": [[4.015, 8.029, 0.0], [-8.029, 8.029, 0.0], [0.424, -6.213, 37.099]], "species": ["Ti", "Ti", "Ti", "Ti", "Ti", "Ti", "Ti", "Ti", "Ti", "Ti", "Ti", "Ti", "H", "H", "H", "H", "H", "H", "H", "H", "H", "H", "H", "H", "H", "H", "H", "H", "H", "H", "H", "H", "H", "H", "H", "H", "Ti", "Ti", "Ti", "Ti", "Ti", "Ti", "Ti", "Ti", "Ti", "Ti", "Ti", "Ti", "H", "H", "H", "H", "H", "H", "H", "H", "H", "As", "As", "As", "As", "As", "As", "Al", "Al", "Al", "Al", "Al", "Al", "As", "As", "As", "As", "As", "As", "Ga", "Ga", "Ga", "Ga", "Ga", "Ga", "As", "As", "As", "As", "As", "As", "Al", "Al", "Al", "Al", "Al", "Al", "As", "As", "As", "As", "As", "As", "Ga", "Ga", "Ga", "Ga", "Ga", "Ga", "As", "As", "As", "As", "As", "As", "Al", "Al", "Al", "Al", "Al", "Al", "As", "As", "As", "As", "As", "As", "Ga", "Ga", "Ga", "Ga", "Ga", "Ga", "As", "As", "As", "As", "As", "As", "Al", "Al", "Al", "Al", "Al", "Al", "As", "As", "As", "As", "As", "As", "Ga", "Ga", "Ga", "Ga", "Ga", "Ga", "As", "As", "As", "Ti", "As", "As", "As", "H", "H", "H", "H", "H", "H", "H", "Ti", "Ti", "Ti", "Ti", "Ti", "Ti", "Ti", "Ti", "Ti", "Ti", "Ti", "H", "H", "H", "H", "H", "H", "H", "H", "H", "H", "H", "H", "H", "H", "H", "H", "H", "H", "H", "H", "H", "H", "H", "H", "Ti", "Ti", "Ti", "Ti", "Ti", "Ti", "Ti", "Ti", "Ti", "Ti", "Ti", "Ti", "H", "H", "H", "H", "H", "H", "H", "H", "H", "H", "H", "H", "H", "H", "H", "H", "H", "H", "H", "H", "H", "H", "H", "H", "Ti", "Ti", "Ti", "Ti", "Ti", "Ti", "Ti", "Ti", "Ti", "Ti", "Ti", "Ti", "H", "H", "H", "H", "H", "H", "H", "H", "H", "H", "H", "H", "H", "H", "H", "H", "H", "H", "H", "H", "H", "H", "H", "H"], "cartesian_positions_angstrom": [[-5.541, 10.988, -16.122], [-2.422, 10.991, -16.121], [-3.814, 8.282, -16.123], [-4.163, 13.716, -16.088], [-5.118, 5.636, -16.04], [0.819, 5.672, -15.972], [-2.151, 5.607, -15.94], [-6.845, 8.319, -15.986], [-0.797, 8.323, -15.942], [-0.481, 2.934, -15.893], [0.551, 10.971, -15.869], [2.197, 8.318, -15.861], [-3.965, 10.079, -15.596], [-2.626, 12.756, -15.484], [-5.662, 12.765, -15.464], [-5.305, 7.4, -15.378], [-2.305, 7.398, -15.339], [-0.629, 4.706, -15.228], [-6.964, 10.069, -15.244], [-0.974, 10.072, -15.224], [-3.644, 4.706, -15.207], [-4.293, 15.436, -15.231], [0.694, 7.406, -15.166], [-1.96, 2.037, -15.105], [-3.839, 8.263, -14.243], [-5.542, 10.992, -14.23], [-2.432, 11.001, -14.22], [-4.159, 13.766, -14.177], [-5.15, 5.602, -14.113], [0.835, 5.651, -14.045], [-6.827, 8.328, -14.066], [-0.859, 8.306, -14.03], [-2.181, 5.52, -13.999], [-0.432, 2.887, -13.942], [2.181, 8.308, -13.929], [0.474, 10.961, -13.908], [-3.972, 10.093, -13.79], [-2.716, 12.748, -13.619], [-5.577, 12.764, -13.594], [-5.272, 7.379, -13.437], [-2.389, 7.344, -13.411], [-0.56, 4.642, -13.313], [-1.099, 10.059, -13.251], [-3.71, 4.692, -13.252], [-6.863, 10.079, -13.263], [-1.975, 2.045, -13.139], [0.631, 7.412, -13.13], [-4.245, 15.467, -13.136], [-2.681, 9.18, -12.939], [-5.249, 9.211, -12.927], [-4.127, 11.795, -12.936], [2.285, 6.384, -12.857], [-2.739, 14.386, -12.867], [-0.825, 6.35, -12.785], [0.464, 9.25, -12.727], [-0.36, 1.232, -12.726], [-3.834, 6.49, -12.553], [-1.578, 12.048, -11.456], [1.378, 4.023, -11.433], [-2.078, 4.021, -11.342], [-6.425, 8.02, -11.24], [-1.338, 8.053, -11.205], [2.17, 8.041, -11.162], [-2.018, 14.004, -9.96], [-6.156, 10.087, -9.96], [-1.872, 10.086, -9.956], [-1.949, 6.046, -9.912], [1.921, 5.951, -9.905], [-1.997, 2.06, -9.812], [-4.015, 10.069, -8.696], [-4.01, 6.07, -8.574], [-4.036, 13.944, -8.563], [-0.013, 5.997, -8.426], [0.019, 10.091, -8.435], [-0.006, 2.035, -8.427], [-4.028, 8.082, -7.166], [-4.019, 16.002, -7.124], [-4.002, 11.989, -7.119], [-4.002, 4.085, -7.074], [-0.007, 8.047, -7.054], [0.014, 4.015, -6.999], [-2.008, 12.046, -5.678], [-6.018, 8.027, -5.704], [2.048, 4.004, -5.654], [2.019, 8.02, -5.672], [-2.013, 4.025, -5.641], [-2.042, 8.042, -5.687], [-2.007, 10.037, -4.256], [-6.022, 6.022, -4.256], [-6.022, 10.037, -4.256], [2.007, 6.022, -4.256], [2.007, 10.037, -4.256], [-2.007, 6.022, -4.256], [0.0, 10.037, -2.844], [-4.015, 6.022, -2.844], [-4.015, 10.037, -2.844], [-4.015, 14.051, -2.844], [0.0, 2.007, -2.844], [0.0, 6.022, -2.844], [0.0, 12.044, -1.422], [-4.015, 8.029, -1.422], [-4.015, 12.044, -1.422], [0.0, 0.0, -1.422], [0.0, 4.015, -1.422], [0.0, 8.029, -1.422], [-2.007, 12.044, 0.0], [-6.022, 8.029, 0.0], [2.007, 4.015, 0.0], [2.007, 8.029, 0.0], [-2.007, 4.015, 0.0], [-2.007, 8.029, 0.0], [-2.007, 10.037, 1.411], [-6.022, 6.022, 1.411], [-6.022, 10.037, 1.411], [2.007, 6.022, 1.411], [2.007, 10.037, 1.411], [-2.007, 6.022, 1.411], [0.0, 10.037, 2.822], [-4.015, 6.022, 2.822], [-4.015, 10.037, 2.822], [-4.015, 14.051, 2.822], [0.0, 2.007, 2.822], [0.0, 6.022, 2.822], [0.0, 12.044, 4.245], [-4.015, 8.029, 4.245], [-4.015, 12.044, 4.245], [0.0, 0.0, 4.245], [0.0, 4.015, 4.245], [0.0, 8.029, 4.245], [-2.015, 12.103, 5.671], [-6.035, 8.007, 5.684], [2.001, 4.015, 5.713], [2.014, 8.027, 5.678], [-1.991, 3.976, 5.68], [-2.003, 8.021, 5.656], [-2.006, 10.069, 6.984], [-2.02, 6.001, 7.032], [-6.104, 10.002, 7.089], [2.033, 6.048, 7.109], [-1.942, 1.975, 7.121], [-2.035, 14.072, 7.16], [-4.018, 9.993, 8.352], [-0.017, 10.065, 8.396], [-0.022, 6.044, 8.488], [-3.981, 5.967, 8.511], [-4.042, 14.084, 8.634], [0.002, 1.786, 8.629], [-0.002, 3.972, 9.709], [-3.88, 8.036, 9.751], [-4.096, 11.94, 9.765], [-0.108, 8.09, 9.79], [-3.951, 3.953, 9.909], [-3.923, 14.996, 11.001], [-2.076, 11.939, 11.167], [-6.102, 11.788, 11.286], [-2.01, 8.43, 11.288], [0.005, 1.67, 11.337], [-1.901, 3.742, 11.309], [-5.623, 8.478, 11.362], [1.642, 8.511, 11.387], [-0.291, 5.871, 12.492], [-3.388, 5.847, 12.529], [-3.75, 11.083, 12.708], [2.608, 5.878, 12.746], [-0.477, 11.127, 12.758], [-2.324, 13.902, 12.82], [0.043, 0.599, 12.925], [-3.854, 12.937, 13.092], [-2.092, 10.281, 13.144], [-0.343, 7.667, 13.145], [-3.58, 7.624, 13.163], [1.094, 10.276, 13.272], [-5.267, 10.235, 13.29], [-4.833, 4.891, 13.307], [1.128, 4.965, 13.388], [-1.783, 5.131, 13.384], [2.656, 7.579, 13.458], [-6.562, 7.561, 13.485], [-0.507, 9.398, 13.872], [-3.66, 9.369, 13.888], [-1.948, 6.904, 13.907], [-0.386, 3.99, 13.951], [-2.337, 12.015, 13.967], [-5.354, 12.016, 13.991], [-3.204, 4.033, 13.976], [1.069, 6.729, 14.016], [-4.958, 6.682, 14.022], [-3.962, 14.592, 14.101], [2.515, 9.356, 14.078], [-6.644, 9.322, 14.12], [-3.843, 12.918, 15.158], [-0.447, 7.626, 15.111], [-3.498, 7.61, 15.12], [-2.152, 10.268, 15.116], [0.909, 10.268, 15.178], [-5.178, 10.263, 15.209], [-4.836, 4.901, 15.212], [1.189, 4.899, 15.269], [-1.81, 4.936, 15.255], [-0.128, 2.205, 15.32], [2.55, 7.564, 15.337], [-6.505, 7.571, 15.365], [-0.623, 9.371, 15.823], [-3.64, 9.362, 15.851], [-2.327, 12.014, 15.869], [-1.954, 6.731, 15.843], [-5.319, 12.015, 15.913], [-0.304, 3.966, 15.88], [-3.301, 3.994, 15.876], [-4.952, 6.676, 15.918], [1.022, 6.676, 15.924], [2.4, 9.343, 15.93], [-6.653, 9.363, 15.97], [-3.978, 14.652, 15.988], [0.865, 8.443, 16.562], [-0.477, 5.753, 16.563], [-1.8, 3.077, 16.567], [-0.795, 11.113, 16.535], [-2.118, 8.472, 16.53], [-3.423, 5.763, 16.538], [-2.435, 13.762, 16.606], [-3.807, 11.099, 16.594], [-5.109, 8.44, 16.598], [-0.111, 0.379, 16.646], [2.528, 5.734, 16.643], [1.219, 3.096, 16.639], [-0.673, 9.308, 17.752], [-1.998, 6.639, 17.769], [-3.357, 3.95, 17.784], [-2.382, 11.991, 17.802], [-3.698, 9.323, 17.789], [-5.05, 6.644, 17.827], [-4.055, 14.668, 17.887], [-5.371, 11.992, 17.851], [-6.72, 9.327, 17.886], [2.336, 9.301, 17.841], [1.012, 6.626, 17.83], [-0.32, 3.951, 17.814], [-0.857, 11.067, 18.442], [-2.171, 8.407, 18.451], [-3.509, 5.726, 18.436], [-2.538, 13.753, 18.519], [-3.863, 11.071, 18.533], [-5.195, 8.416, 18.516], [-0.183, 0.375, 18.553], [2.495, 5.709, 18.575], [1.176, 3.055, 18.571], [-1.828, 3.043, 18.464], [0.832, 8.388, 18.478], [-0.486, 5.718, 18.48], [0.676, 10.16, 19.092], [-0.665, 7.478, 19.149], [-1.992, 4.807, 19.098], [-0.996, 12.834, 19.095], [-2.338, 10.149, 19.176], [-3.665, 7.486, 19.117], [-6.689, 7.49, 19.211], [-4.018, 12.823, 19.26], [-5.347, 10.158, 19.269], [-0.331, 2.14, 19.224], [2.336, 7.478, 19.228], [1.002, 4.803, 19.273], [-0.918, 11.02, 20.346], [-2.204, 8.382, 20.372], [-3.571, 5.696, 20.34], [-2.64, 13.742, 20.431], [-3.933, 11.04, 20.47], [-5.288, 8.408, 20.437], [3.751, 8.384, 20.46], [2.455, 5.661, 20.499], [1.133, 3.018, 20.499], [-1.864, 2.993, 20.369], [0.818, 8.33, 20.384], [-0.476, 5.687, 20.408]]}, "structure_relaxed_in_r2scan": {"lattice_angstrom": [[4.015, 8.029, 0.0], [-8.029, 8.029, 0.0], [0.458, -6.192, 37.151]], "species": ["Ti", "Ti", "Ti", "Ti", "Ti", "Ti", "Ti", "Ti", "Ti", "Ti", "Ti", "Ti", "H", "H", "H", "H", "H", "H", "H", "H", "H", "H", "H", "H", "H", "H", "H", "H", "H", "H", "H", "H", "H", "H", "H", "H", "Ti", "Ti", "Ti", "Ti", "Ti", "Ti", "Ti", "Ti", "Ti", "Ti", "Ti", "Ti", "H", "H", "H", "H", "H", "H", "H", "H", "H", "As", "As", "As", "As", "As", "As", "Al", "Al", "Al", "Al", "Al", "Al", "As", "As", "As", "As", "As", "As", "Ga", "Ga", "Ga", "Ga", "Ga", "Ga", "As", "As", "As", "As", "As", "As", "Al", "Al", "Al", "Al", "Al", "Al", "As", "As", "As", "As", "As", "As", "Ga", "Ga", "Ga", "Ga", "Ga", "Ga", "As", "As", "As", "As", "As", "As", "Al", "Al", "Al", "Al", "Al", "Al", "As", "As", "As", "As", "As", "As", "Ga", "Ga", "Ga", "Ga", "Ga", "Ga", "As", "As", "As", "As", "As", "As", "Al", "Al", "Al", "Al", "Al", "Al", "As", "As", "As", "As", "As", "As", "Ga", "Ga", "Ga", "Ga", "Ga", "Ga", "As", "As", "As", "Ti", "As", "As", "As", "H", "H", "H", "H", "H", "H", "H", "Ti", "Ti", "Ti", "Ti", "Ti", "Ti", "Ti", "Ti", "Ti", "Ti", "Ti", "H", "H", "H", "H", "H", "H", "H", "H", "H", "H", "H", "H", "H", "H", "H", "H", "H", "H", "H", "H", "H", "H", "H", "H", "Ti", "Ti", "Ti", "Ti", "Ti", "Ti", "Ti", "Ti", "Ti", "Ti", "Ti", "Ti", "H", "H", "H", "H", "H", "H", "H", "H", "H", "H", "H", "H", "H", "H", "H", "H", "H", "H", "H", "H", "H", "H", "H", "H", "Ti", "Ti", "Ti", "Ti", "Ti", "Ti", "Ti", "Ti", "Ti", "Ti", "Ti", "Ti", "H", "H", "H", "H", "H", "H", "H", "H", "H", "H", "H", "H", "H", "H", "H", "H", "H", "H", "H", "H", "H", "H", "H", "H"], "cartesian_positions_angstrom": [[-5.523, 10.986, -16.127], [-2.438, 10.984, -16.104], [-3.816, 8.268, -16.102], [-4.16, 13.706, -16.064], [-5.118, 5.63, -16.029], [0.832, 5.647, -15.972], [-2.15, 5.602, -15.962], [-6.834, 8.31, -16.012], [-0.792, 8.311, -15.949], [-0.48, 2.937, -15.952], [0.55, 10.971, -15.942], [2.205, 8.313, -15.905], [-3.963, 10.072, -15.56], [-2.611, 12.763, -15.452], [-5.646, 12.77, -15.425], [-5.306, 7.391, -15.362], [-2.286, 7.379, -15.314], [-0.626, 4.705, -15.242], [-6.967, 10.071, -15.285], [-0.953, 10.072, -15.256], [-3.638, 4.699, -15.229], [-4.292, 15.455, -15.244], [0.716, 7.406, -15.192], [-1.954, 2.037, -15.176], [-3.837, 8.288, -14.195], [-5.544, 11.026, -14.194], [-2.437, 11.016, -14.175], [-4.166, 13.784, -14.151], [-5.176, 5.62, -14.068], [0.854, 5.662, -14.025], [-6.84, 8.322, -14.062], [-0.853, 8.302, -14.018], [-2.177, 5.553, -13.982], [-0.421, 2.913, -13.954], [2.192, 8.304, -13.951], [0.47, 10.972, -13.921], [-3.986, 10.11, -13.754], [-2.746, 12.761, -13.59], [-5.567, 12.786, -13.552], [-5.284, 7.418, -13.406], [-2.388, 7.383, -13.373], [-0.571, 4.66, -13.329], [-1.085, 10.039, -13.269], [-3.723, 4.7, -13.274], [-6.872, 10.084, -13.303], [-1.958, 2.042, -13.215], [0.642, 7.448, -13.141], [-4.258, 15.49, -13.127], [-2.704, 9.206, -12.84], [-5.232, 9.232, -12.842], [-4.13, 11.816, -12.851], [2.286, 6.4, -12.811], [-2.763, 14.405, -12.842], [-0.8, 6.364, -12.743], [0.488, 9.285, -12.678], [-0.359, 1.272, -12.666], [-3.839, 6.504, -12.53], [-1.557, 12.026, -11.472], [1.32, 4.015, -11.437], [-2.109, 3.992, -11.384], [-6.451, 8.009, -11.197], [-1.275, 8.04, -11.155], [2.161, 8.003, -11.123], [-2.019, 13.967, -9.977], [-6.181, 10.086, -9.974], [-1.866, 10.08, -9.965], [-1.946, 6.005, -9.944], [1.939, 5.899, -9.914], [-2.012, 2.048, -9.848], [-4.023, 10.069, -8.694], [-4.005, 6.054, -8.579], [-4.03, 13.938, -8.547], [-0.011, 5.984, -8.433], [0.017, 10.086, -8.426], [-0.023, 2.03, -8.424], [-4.028, 8.074, -7.18], [-4.024, 15.999, -7.127], [-4.004, 11.981, -7.111], [-3.997, 4.08, -7.076], [-0.009, 8.034, -7.068], [0.01, 4.01, -7.005], [-2.005, 12.044, -5.672], [-6.018, 8.028, -5.704], [2.042, 4.002, -5.647], [2.013, 8.018, -5.669], [-2.013, 4.025, -5.634], [-2.042, 8.04, -5.687], [-2.007, 10.037, -4.256], [-6.022, 6.022, -4.256], [-6.022, 10.037, -4.256], [2.007, 6.022, -4.256], [2.007, 10.037, -4.256], [-2.007, 6.022, -4.256], [0.0, 10.037, -2.844], [-4.015, 6.022, -2.844], [-4.015, 10.037, -2.844], [-4.015, 14.051, -2.844], [0.0, 2.007, -2.844], [0.0, 6.022, -2.844], [0.0, 12.044, -1.422], [-4.015, 8.029, -1.422], [-4.015, 12.044, -1.422], [0.0, 0.0, -1.422], [0.0, 4.015, -1.422], [0.0, 8.029, -1.422], [-2.007, 12.044, 0.0], [-6.022, 8.029, 0.0], [2.007, 4.015, 0.0], [2.007, 8.029, 0.0], [-2.007, 4.015, 0.0], [-2.007, 8.029, 0.0], [-2.007, 10.037, 1.411], [-6.022, 6.022, 1.411], [-6.022, 10.037, 1.411], [2.007, 6.022, 1.411], [2.007, 10.037, 1.411], [-2.007, 6.022, 1.411], [0.0, 10.037, 2.822], [-4.015, 6.022, 2.822], [-4.015, 10.037, 2.822], [-4.015, 14.051, 2.822], [0.0, 2.007, 2.822], [0.0, 6.022, 2.822], [0.0, 12.044, 4.245], [-4.015, 8.029, 4.245], [-4.015, 12.044, 4.245], [0.0, 0.0, 4.245], [0.0, 4.015, 4.245], [0.0, 8.029, 4.245], [-2.015, 12.096, 5.661], [-6.033, 8.003, 5.669], [2.006, 4.011, 5.701], [2.01, 8.015, 5.659], [-1.998, 3.969, 5.665], [-2.007, 8.014, 5.636], [-2.02, 10.052, 6.976], [-2.015, 5.996, 7.024], [-6.099, 9.994, 7.089], [2.034, 6.042, 7.114], [-1.945, 1.96, 7.105], [-2.041, 14.064, 7.158], [-4.015, 9.958, 8.358], [-0.028, 10.019, 8.367], [-0.025, 6.024, 8.472], [-3.976, 5.958, 8.486], [-4.044, 14.065, 8.635], [-0.003, 1.741, 8.586], [-0.03, 3.933, 9.674], [-3.859, 7.998, 9.79], [-4.128, 11.919, 9.779], [-0.116, 8.06, 9.812], [-3.968, 3.922, 9.863], [-3.895, 15.024, 10.984], [-2.081, 11.939, 11.127], [-6.15, 11.797, 11.281], [-1.993, 8.449, 11.327], [-0.005, 1.641, 11.314], [-1.938, 3.722, 11.26], [-5.567, 8.505, 11.404], [1.591, 8.55, 11.439], [-0.244, 5.888, 12.466], [-3.405, 5.866, 12.496], [-3.767, 11.089, 12.662], [2.639, 5.885, 12.704], [-0.483, 11.129, 12.72], [-2.337, 13.929, 12.776], [0.046, 0.713, 12.942], [-3.831, 12.948, 13.159], [-2.112, 10.3, 13.142], [-0.319, 7.677, 13.168], [-3.597, 7.625, 13.176], [1.079, 10.325, 13.324], [-5.28, 10.254, 13.289], [-4.862, 4.922, 13.279], [1.173, 4.997, 13.384], [-1.757, 5.129, 13.311], [2.693, 7.617, 13.416], [-6.584, 7.601, 13.455], [-0.525, 9.414, 13.864], [-3.67, 9.383, 13.862], [-1.942, 6.893, 13.881], [-0.352, 3.994, 13.903], [-2.328, 12.026, 13.954], [-5.353, 12.027, 13.996], [-3.205, 4.074, 13.944], [1.12, 6.756, 13.989], [-4.999, 6.69, 13.986], [-3.955, 14.614, 14.081], [2.511, 9.378, 14.07], [-6.664, 9.347, 14.109], [-3.855, 12.913, 15.19], [-0.466, 7.623, 15.122], [-3.506, 7.61, 15.127], [-2.17, 10.262, 15.118], [0.888, 10.269, 15.202], [-5.191, 10.26, 15.205], [-4.844, 4.896, 15.194], [1.175, 4.896, 15.261], [-1.821, 4.94, 15.198], [-0.133, 2.192, 15.293], [2.534, 7.569, 15.302], [-6.516, 7.566, 15.329], [-0.641, 9.361, 15.845], [-3.642, 9.359, 15.866], [-2.326, 12.01, 15.859], [-1.967, 6.71, 15.844], [-5.336, 12.008, 15.91], [-0.318, 3.96, 15.856], [-3.292, 3.996, 15.858], [-4.961, 6.674, 15.907], [1.009, 6.675, 15.916], [2.394, 9.346, 15.93], [-6.661, 9.35, 15.969], [-3.988, 14.666, 15.971], [0.864, 8.439, 16.575], [-0.474, 5.751, 16.576], [-1.798, 3.08, 16.581], [-0.785, 11.113, 16.532], [-2.126, 8.452, 16.537], [-3.44, 5.763, 16.544], [-2.449, 13.765, 16.583], [-3.809, 11.104, 16.58], [-5.113, 8.432, 16.611], [-0.118, 0.383, 16.652], [2.529, 5.739, 16.617], [1.205, 3.086, 16.625], [-0.677, 9.312, 17.777], [-2.001, 6.645, 17.779], [-3.349, 3.96, 17.783], [-2.366, 11.984, 17.799], [-3.693, 9.327, 17.813], [-5.036, 6.65, 17.828], [-4.032, 14.669, 17.878], [-5.371, 11.991, 17.852], [-6.702, 9.321, 17.898], [2.337, 9.302, 17.859], [1.001, 6.628, 17.835], [-0.33, 3.964, 17.82], [-0.84, 11.065, 18.457], [-2.167, 8.405, 18.477], [-3.499, 5.733, 18.459], [-2.512, 13.744, 18.519], [-3.85, 11.079, 18.538], [-5.178, 8.417, 18.548], [-0.164, 0.371, 18.574], [2.511, 5.72, 18.554], [1.178, 3.059, 18.568], [-1.82, 3.048, 18.49], [0.834, 8.389, 18.501], [-0.486, 5.724, 18.505], [0.689, 10.16, 19.143], [-0.652, 7.484, 19.189], [-1.984, 4.815, 19.148], [-0.973, 12.835, 19.133], [-2.323, 10.162, 19.192], [-3.651, 7.492, 19.169], [-6.672, 7.485, 19.238], [-4.004, 12.836, 19.244], [-5.335, 10.178, 19.273], [-0.313, 2.14, 19.25], [2.353, 7.48, 19.244], [1.025, 4.813, 19.252], [-0.878, 11.041, 20.381], [-2.185, 8.39, 20.419], [-3.539, 5.724, 20.372], [-2.584, 13.749, 20.448], [-3.892, 11.055, 20.496], [-5.244, 8.41, 20.488], [3.799, 8.385, 20.505], [2.482, 5.688, 20.492], [1.155, 3.027, 20.518], [-1.843, 3.007, 20.424], [0.836, 8.347, 20.427], [-0.481, 5.704, 20.439]]}}], "notes_on_the_results": {"notes": ["in cells 1, 2, 3 and 4 the two interfaces together are rich in the semiconductor's anions, as the search could choose among a face's endings and add atoms; a real contact with fewer to draw on could have another barrier", "the search could add or remove atoms at the chemical potentials given, as if from a reservoir, and the interface energy includes what that gained; had the two crystals been their only source, with pure elements left over or the alloy's proportions shifted, the same cells would give 1.55 J/m², or less if those elements reacted in turn", "the learned potential has this contact's own cell up to 6% from r²SCAN's, so its choice of cells, and the strain energy that the interface energy rests on, are less sure", "along (001) this ordered alloy is a stack of pure planes, and the search tried only three of each face's four endings, so which parent compound's layer meets the contact, and a surplus of up to a plane, may come from that limit or from only a slight preference"]}, "run_times": ["structure search with the learned potential PET-MAD, 8 runs (125 to 281 atoms): 1,045 to 2,364 s each on 16 vCPUs (AMD EPYC).", "r²SCAN relaxation in our DFT code, 4 runs (238 to 274 atoms): 277 to 507 s each on 16 vCPUs (AMD EPYC, Intel Xeon).", "r²SCAN single point in our DFT code (241 atoms): 205 s on 60 vCPUs (AMD EPYC).", "r²SCAN single point in our DFT code, 3 runs (238 to 274 atoms): 101 to 357 s each on 60 vCPUs (AMD EPYC, Intel Xeon)."]}